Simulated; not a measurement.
{"material": "F in Ni at 700 K", "family": "solutes at the grain boundaries of a chip's metals", "design": {"metal": "Ni", "solute": "F", "kelvin": 700}, "subject": "A solute's segregation to high-angle grain boundaries of a metal", "method": "The DFT code: r²SCAN with PAW at 420 eV and Gaussian smearing of 0.2 eV, extrapolated to none, with spin where the host is Ni, and a starting spin on solutes that may keep one. One solute lies in a cube of 108 atoms, or at one of three high-angle boundaries in a periodic bicrystal of 88 to 100. The learned potential PET-OMat (or PET-MAD, for O and F in Ni) picks up to four sites at each, and DFT relaxes them. The boundaries' widths, the harmonic vibrations and the thermal expansion come from such a potential. White and Coghlan's isotherm combines the sites. Each energy is corrected, from DFT's stress, for the strain that the cell would release if the grain could swell or the boundary widen. The boundary's stiffness is the potential's.", "check_against_measurements": {"summary": "Fourteen pairs, eleven in Cu or Ni and one each in Al, Pt and Nb, were compared with tracer diffusion, Auger spectra, microanalysis and boundary energies (among them Divinski and co-workers' on Ag, Bi, Ge and Ni in Cu), whose methods can differ by 0.3 eV, and by 0.9 for Fe in Cu. The change between two solutes, which was tested only in Cu and Ni, was 0.28 eV off, against 0.46 for predicting no change (in Cu alone, 0.27 against 0.34), with 17 of 18 large changes in the right direction, and our values were on average 0.2 eV too strong, and up to 0.5, or 0.7 for Co in Nb, a metal that isn't offered because one of our boundaries in it is unsound. The measured values were about 0.6 of ours, so the error grows with the strength, and none stronger than −1.1 eV was checked outside Fe. In Fe, which isn't offered, ten pairs did worse than predicting no change (0.55 against 0.35). Six more pairs, whose measurements are probably only bounds, came out 0.2 to 0.7 eV stronger than those, and nothing checks a solute in Ag, the deepest site or the added volume. The clean boundaries' energies, which the reports print, failed a check against hot metals (0.92 J/m² in Cu, against 0.63).", "properties": {"free energy of segregation to the boundaries": {"bar": "missed, with an error in a change of 0.28 eV on the fourteen pairs that we picked after seeing the measurements and before calculating, which is just at the bar and beats the 0.46 of predicting no change, and of 0.47 eV, with 12 of 18 large changes in the right direction, under the rules as first written, where predicting no change gives 0.39", "least_change_taken_as_resolved": "0.55 eV"}}, "failed": {"a clean boundary's energy": "an error in a change of 0.60 in the logarithm, against a bar of 0.30 and 0.50 for predicting no change"}}, "limits": "Three ordered boundaries stand for a polycrystal's. The sites fill independently, so solutes neither attract nor repel one another, beyond their own images 7 to 10 Å away. Whether the solute would dissolve or precipitate isn't tested. A site is set aside if the boundary rebuilds around it and stays so without the solute. In the small cell one grain can slide about 1 Å towards a solute. Such sites are kept, and their number is rough. A solute with no preference comes out near −0.05 eV, since the sites that are counted can make several monolayers. A solute with spin starts from one state in each cell, and no lower one is sought. In test cells of non-magnetic metals, of which only Cu's had a grain boundary, other starts lowered none by more than 0.13 eV, except Co in Au (0.7 eV).", "values": [{"property": "volume that one dissolved atom adds", "value": 3.301, "unit": "Å³"}, {"property": "free energy of segregation to the boundaries", "value": -1.431, "unit": "eV"}, {"property": "segregation energy at the deepest site that was calculated", "value": -1.416, "unit": "eV"}], "free_energy_of_segregation_eV_by_kelvin": {"400": -1.408, "500": -1.415, "600": -1.423, "700": -1.431, "800": -1.439, "900": -1.447}, "report": "Ni is fcc here, with a = 3.478 Å and a bulk modulus of 220 GPa, and is ferromagnetic, with 0.80 µB an atom.\nIn the grain, F (in place of one Ni, 3 neighbours at 1.99–2.00 Å and the next at 2.60) changes the volume by +3.30 Å³, or +31% of one Ni atom's. The learned potential PET-MAD relaxed that cell, and r²SCAN relaxed it further.\nThe energy to move one F from the grain to each site, without vibrations, so that a negative one attracts it. The learned potential PET-MAD picked and first relaxed these sites, and r²SCAN in the DFT code relaxed them further wherever its forces asked for that. A site's number names a place in that clean boundary, and is the same for every solute in this metal. Its count can take in other sites that are nearly alike.\n  Σ5(210) tilt, clean 1.42 J/m² at 0 K:\n    -1.42 eV, counted as 7.4 sites/nm² (in place of one Ni, 1.0 Å from site 1, with like sites only 2.18 Å apart, 4 neighbours at 1.92–2.19 Å and the next at 2.67)\n    -1.40 eV, counted as 7.4 sites/nm² (in place of one Ni, 0.8 Å from site 1, with like sites only 2.18 Å apart, 4 neighbours at 1.92–2.20 Å and the next at 2.65), with an unstable mode in the potential\n    -1.37 eV, counted as 7.4 sites/nm² (interstitial, 5 neighbours at 1.97–2.07 Å and the next at 2.85)\n  Σ9(221) tilt, clean 1.30 J/m² at 0 K:\n    -1.04 eV, counted as 11.0 sites/nm² (in place of one Ni, 0.8 Å from site 1, with like sites only 2.46 Å apart, 3 neighbours at 1.95–1.99 Å and the next at 2.58)\n    -1.03 eV, counted as 11.0 sites/nm² (in place of one Ni, 0.7 Å from site 2, with like sites only 2.46 Å apart, 3 neighbours at 2.01–2.04 Å and the next at 2.43)\n    -0.78 eV, counted as 9.2 sites/nm² (interstitial, with like sites only 1.79 Å apart, 7 neighbours at 1.98–2.40 Å and the next at 2.65), with an unstable mode in the potential\n  Σ5(100) twist, clean 1.24 J/m² at 0 K:\n    -1.36 eV, counted as 13.2 sites/nm² (in place of one Ni, with the grains slid, 3 neighbours at 1.94–2.11 Å and the next at 2.55), with an unstable mode in the potential\n    -1.35 eV, counted as 13.2 sites/nm² (in place of one Ni, 0.7 Å from site 1, with like sites only 2.27 Å apart, 3 neighbours at 1.94–2.11 Å and the next at 2.53)\n    -0.97 eV, counted as 26.4 sites/nm² (interstitial, with like sites only 2.12 Å apart, 4 neighbours at 1.94–1.98 Å and the next at 2.56)\nTo the three boundaries together, at 700 K and a quarter of a monolayer, the free energy of segregation is -1.43 eV. It would be -1.36 without the vibrations and thermal expansion, which are the learned potential's, on the structures that it relaxed.\nThe isotherm gives every solute a lone atom's energy, even on neighbouring sites. If only every second one could fill where like sites are marked as close, and no site but those listed, the free energy would be -1.38 eV.", "cells": [{"cell": "clean grain", "dft_version": "0.2.0", "k_mesh": [3, 3, 3], "energy_eV": -631290.6557726577, "stress_GPa": [[-0.2056, 0.0, 0.0], [0.0, -0.2056, 0.0], [0.0, 0.0, -0.2056]], "total_site_moment_bohr_magnetons": 86.83, "start_made_by": "the ideal lattice", "start_angstrom": {"symbols": ["Ni", "Ni", "Ni", "Ni", "Ni", "Ni", "Ni", "Ni", "Ni", "Ni", "Ni", "Ni", "Ni", "Ni", "Ni", "Ni", "Ni", "Ni", "Ni", "Ni", "Ni", "Ni", "Ni", "Ni", "Ni", "Ni", "Ni", "Ni", "Ni", "Ni", "Ni", "Ni", "Ni", "Ni", "Ni", "Ni", "Ni", "Ni", "Ni", "Ni", "Ni", "Ni", "Ni", "Ni", "Ni", "Ni", "Ni", "Ni", "Ni", "Ni", "Ni", "Ni", "Ni", "Ni", "Ni", "Ni", "Ni", "Ni", "Ni", "Ni", "Ni", "Ni", "Ni", "Ni", "Ni", "Ni", "Ni", "Ni", "Ni", "Ni", "Ni", "Ni", "Ni", "Ni", "Ni", "Ni", "Ni", "Ni", "Ni", "Ni", "Ni", "Ni", "Ni", "Ni", "Ni", "Ni", "Ni", "Ni", "Ni", "Ni", "Ni", "Ni", "Ni", "Ni", "Ni", "Ni", "Ni", "Ni", "Ni", "Ni", "Ni", "Ni", "Ni", "Ni", "Ni", "Ni", "Ni", "Ni"], "cell": [[10.4352, 0.0, 0.0], [0.0, 10.4352, 0.0], [0.0, 0.0, 10.4352]], "positions": [[0.0, 0.0, 0.0], [0.0, 1.7392, 1.7392], [1.7392, 0.0, 1.7392], [1.7392, 1.7392, 0.0], [0.0, 0.0, 3.4784], [0.0, 1.7392, 5.2176], [1.7392, 0.0, 5.2176], [1.7392, 1.7392, 3.4784], [0.0, 0.0, 6.9568], [0.0, 1.7392, 8.696], [1.7392, 0.0, 8.696], [1.7392, 1.7392, 6.9568], [0.0, 3.4784, 0.0], [0.0, 5.2176, 1.7392], [1.7392, 3.4784, 1.7392], [1.7392, 5.2176, 0.0], [0.0, 3.4784, 3.4784], [0.0, 5.2176, 5.2176], [1.7392, 3.4784, 5.2176], [1.7392, 5.2176, 3.4784], [0.0, 3.4784, 6.9568], [0.0, 5.2176, 8.696], [1.7392, 3.4784, 8.696], [1.7392, 5.2176, 6.9568], [0.0, 6.9568, 0.0], [0.0, 8.696, 1.7392], [1.7392, 6.9568, 1.7392], [1.7392, 8.696, 0.0], [0.0, 6.9568, 3.4784], [0.0, 8.696, 5.2176], [1.7392, 6.9568, 5.2176], [1.7392, 8.696, 3.4784], [0.0, 6.9568, 6.9568], [0.0, 8.696, 8.696], [1.7392, 6.9568, 8.696], [1.7392, 8.696, 6.9568], [3.4784, 0.0, 0.0], [3.4784, 1.7392, 1.7392], [5.2176, 0.0, 1.7392], [5.2176, 1.7392, 0.0], [3.4784, 0.0, 3.4784], [3.4784, 1.7392, 5.2176], [5.2176, 0.0, 5.2176], [5.2176, 1.7392, 3.4784], [3.4784, 0.0, 6.9568], [3.4784, 1.7392, 8.696], [5.2176, 0.0, 8.696], [5.2176, 1.7392, 6.9568], [3.4784, 3.4784, 0.0], [3.4784, 5.2176, 1.7392], [5.2176, 3.4784, 1.7392], [5.2176, 5.2176, 0.0], [3.4784, 3.4784, 3.4784], [3.4784, 5.2176, 5.2176], [5.2176, 3.4784, 5.2176], [5.2176, 5.2176, 3.4784], [3.4784, 3.4784, 6.9568], [3.4784, 5.2176, 8.696], [5.2176, 3.4784, 8.696], [5.2176, 5.2176, 6.9568], [3.4784, 6.9568, 0.0], [3.4784, 8.696, 1.7392], [5.2176, 6.9568, 1.7392], [5.2176, 8.696, 0.0], [3.4784, 6.9568, 3.4784], [3.4784, 8.696, 5.2176], [5.2176, 6.9568, 5.2176], [5.2176, 8.696, 3.4784], [3.4784, 6.9568, 6.9568], [3.4784, 8.696, 8.696], [5.2176, 6.9568, 8.696], [5.2176, 8.696, 6.9568], [6.9568, 0.0, 0.0], [6.9568, 1.7392, 1.7392], [8.696, 0.0, 1.7392], [8.696, 1.7392, 0.0], [6.9568, 0.0, 3.4784], [6.9568, 1.7392, 5.2176], [8.696, 0.0, 5.2176], [8.696, 1.7392, 3.4784], [6.9568, 0.0, 6.9568], [6.9568, 1.7392, 8.696], [8.696, 0.0, 8.696], [8.696, 1.7392, 6.9568], [6.9568, 3.4784, 0.0], [6.9568, 5.2176, 1.7392], [8.696, 3.4784, 1.7392], [8.696, 5.2176, 0.0], [6.9568, 3.4784, 3.4784], [6.9568, 5.2176, 5.2176], [8.696, 3.4784, 5.2176], [8.696, 5.2176, 3.4784], [6.9568, 3.4784, 6.9568], [6.9568, 5.2176, 8.696], [8.696, 3.4784, 8.696], [8.696, 5.2176, 6.9568], [6.9568, 6.9568, 0.0], [6.9568, 8.696, 1.7392], [8.696, 6.9568, 1.7392], [8.696, 8.696, 0.0], [6.9568, 6.9568, 3.4784], [6.9568, 8.696, 5.2176], [8.696, 6.9568, 5.2176], [8.696, 8.696, 3.4784], [6.9568, 6.9568, 6.9568], [6.9568, 8.696, 8.696], [8.696, 6.9568, 8.696], [8.696, 8.696, 6.9568]]}, "relaxed_by_dft_angstrom": {"symbols": ["Ni", "Ni", "Ni", "Ni", "Ni", "Ni", "Ni", "Ni", "Ni", "Ni", "Ni", "Ni", "Ni", "Ni", "Ni", "Ni", "Ni", "Ni", "Ni", "Ni", "Ni", "Ni", "Ni", "Ni", "Ni", "Ni", "Ni", "Ni", "Ni", "Ni", "Ni", "Ni", "Ni", "Ni", "Ni", "Ni", "Ni", "Ni", "Ni", "Ni", "Ni", "Ni", "Ni", "Ni", "Ni", "Ni", "Ni", "Ni", "Ni", "Ni", "Ni", "Ni", "Ni", "Ni", "Ni", "Ni", "Ni", "Ni", "Ni", "Ni", "Ni", "Ni", "Ni", "Ni", "Ni", "Ni", "Ni", "Ni", "Ni", "Ni", "Ni", "Ni", "Ni", "Ni", "Ni", "Ni", "Ni", "Ni", "Ni", "Ni", "Ni", "Ni", "Ni", "Ni", "Ni", "Ni", "Ni", "Ni", "Ni", "Ni", "Ni", "Ni", "Ni", "Ni", "Ni", "Ni", "Ni", "Ni", "Ni", "Ni", "Ni", "Ni", "Ni", "Ni", "Ni", "Ni", "Ni", "Ni"], "cell": [[10.4352, 0.0, 0.0], [0.0, 10.4352, 0.0], [0.0, 0.0, 10.4352]], "positions": [[-0.0, -0.0, -0.0], [-0.0, 1.7392, 1.7392], [1.7392, -0.0, 1.7392], [1.7392, 1.7392, -0.0], [-0.0, -0.0, 3.4784], [-0.0, 1.7392, 5.2176], [1.7392, -0.0, 5.2176], [1.7392, 1.7392, 3.4784], [-0.0, -0.0, 6.9568], [-0.0, 1.7392, 8.696], [1.7392, -0.0, 8.696], [1.7392, 1.7392, 6.9568], [-0.0, 3.4784, -0.0], [-0.0, 5.2176, 1.7392], [1.7392, 3.4784, 1.7392], [1.7392, 5.2176, -0.0], [-0.0, 3.4784, 3.4784], [-0.0, 5.2176, 5.2176], [1.7392, 3.4784, 5.2176], [1.7392, 5.2176, 3.4784], [-0.0, 3.4784, 6.9568], [-0.0, 5.2176, 8.696], [1.7392, 3.4784, 8.696], [1.7392, 5.2176, 6.9568], [-0.0, 6.9568, -0.0], [-0.0, 8.696, 1.7392], [1.7392, 6.9568, 1.7392], [1.7392, 8.696, -0.0], [-0.0, 6.9568, 3.4784], [-0.0, 8.696, 5.2176], [1.7392, 6.9568, 5.2176], [1.7392, 8.696, 3.4784], [-0.0, 6.9568, 6.9568], [-0.0, 8.696, 8.696], [1.7392, 6.9568, 8.696], [1.7392, 8.696, 6.9568], [3.4784, -0.0, -0.0], [3.4784, 1.7392, 1.7392], [5.2176, -0.0, 1.7392], [5.2176, 1.7392, -0.0], [3.4784, -0.0, 3.4784], [3.4784, 1.7392, 5.2176], [5.2176, -0.0, 5.2176], [5.2176, 1.7392, 3.4784], [3.4784, -0.0, 6.9568], [3.4784, 1.7392, 8.696], [5.2176, -0.0, 8.696], [5.2176, 1.7392, 6.9568], [3.4784, 3.4784, -0.0], [3.4784, 5.2176, 1.7392], [5.2176, 3.4784, 1.7392], [5.2176, 5.2176, -0.0], [3.4784, 3.4784, 3.4784], [3.4784, 5.2176, 5.2176], [5.2176, 3.4784, 5.2176], [5.2176, 5.2176, 3.4784], [3.4784, 3.4784, 6.9568], [3.4784, 5.2176, 8.696], [5.2176, 3.4784, 8.696], [5.2176, 5.2176, 6.9568], [3.4784, 6.9568, -0.0], [3.4784, 8.696, 1.7392], [5.2176, 6.9568, 1.7392], [5.2176, 8.696, -0.0], [3.4784, 6.9568, 3.4784], [3.4784, 8.696, 5.2176], [5.2176, 6.9568, 5.2176], [5.2176, 8.696, 3.4784], [3.4784, 6.9568, 6.9568], [3.4784, 8.696, 8.696], [5.2176, 6.9568, 8.696], [5.2176, 8.696, 6.9568], [6.9568, -0.0, -0.0], [6.9568, 1.7392, 1.7392], [8.696, -0.0, 1.7392], [8.696, 1.7392, -0.0], [6.9568, -0.0, 3.4784], [6.9568, 1.7392, 5.2176], [8.696, -0.0, 5.2176], [8.696, 1.7392, 3.4784], [6.9568, -0.0, 6.9568], [6.9568, 1.7392, 8.696], [8.696, -0.0, 8.696], [8.696, 1.7392, 6.9568], [6.9568, 3.4784, -0.0], [6.9568, 5.2176, 1.7392], [8.696, 3.4784, 1.7392], [8.696, 5.2176, -0.0], [6.9568, 3.4784, 3.4784], [6.9568, 5.2176, 5.2176], [8.696, 3.4784, 5.2176], [8.696, 5.2176, 3.4784], [6.9568, 3.4784, 6.9568], [6.9568, 5.2176, 8.696], [8.696, 3.4784, 8.696], [8.696, 5.2176, 6.9568], [6.9568, 6.9568, -0.0], [6.9568, 8.696, 1.7392], [8.696, 6.9568, 1.7392], [8.696, 8.696, -0.0], [6.9568, 6.9568, 3.4784], [6.9568, 8.696, 5.2176], [8.696, 6.9568, 5.2176], [8.696, 8.696, 3.4784], [6.9568, 6.9568, 6.9568], [6.9568, 8.696, 8.696], [8.696, 6.9568, 8.696], [8.696, 8.696, 6.9568]]}}, {"cell": "grain with one F", "site": "in place of one Ni, 3 neighbours at 1.99–2.00 Å and the next at 2.60", "energy_from_the_grain_eV": 0.0, "dft_version": "0.2.0", "k_mesh": [3, 3, 3], "energy_eV": -626252.011795122, "stress_GPa": [[-0.8507, -0.1973, -0.1873], [-0.1973, -0.8406, 0.2022], [-0.1873, 0.2022, -0.8448]], "total_site_moment_bohr_magnetons": 86.32, "start_made_by": "relaxation in the learned potential PET-MAD", "start_angstrom": {"symbols": ["F", "Ni", "Ni", "Ni", "Ni", "Ni", "Ni", "Ni", "Ni", "Ni", "Ni", "Ni", "Ni", "Ni", "Ni", "Ni", "Ni", "Ni", "Ni", "Ni", "Ni", "Ni", "Ni", "Ni", "Ni", "Ni", "Ni", "Ni", "Ni", "Ni", "Ni", "Ni", "Ni", "Ni", "Ni", "Ni", "Ni", "Ni", "Ni", "Ni", "Ni", "Ni", "Ni", "Ni", "Ni", "Ni", "Ni", "Ni", "Ni", "Ni", "Ni", "Ni", "Ni", "Ni", "Ni", "Ni", "Ni", "Ni", "Ni", "Ni", "Ni", "Ni", "Ni", "Ni", "Ni", "Ni", "Ni", "Ni", "Ni", "Ni", "Ni", "Ni", "Ni", "Ni", "Ni", "Ni", "Ni", "Ni", "Ni", "Ni", "Ni", "Ni", "Ni", "Ni", "Ni", "Ni", "Ni", "Ni", "Ni", "Ni", "Ni", "Ni", "Ni", "Ni", "Ni", "Ni", "Ni", "Ni", "Ni", "Ni", "Ni", "Ni", "Ni", "Ni", "Ni", "Ni", "Ni", "Ni"], "cell": [[10.4352, 0.0, 0.0], [0.0, 10.4352, 0.0], [0.0, 0.0, 10.4352]], "positions": [[0.400348, -0.295043, -0.341403], [-0.000405, 1.73359, 1.737977], [1.756329, 0.01489, 1.782444], [1.759208, 1.778992, 0.020631], [-0.003854, 0.004776, 3.472197], [-0.006993, 1.745977, 5.221616], [1.733672, 0.008446, 5.226208], [1.73324, 1.749759, 3.489629], [-0.008964, 0.010169, 6.962403], [-0.013707, 1.774621, 8.68554], [1.791782, 0.040952, 8.651099], [1.73499, 1.765533, 6.949402], [-0.003687, 3.468383, 0.009414], [-0.007162, 5.218709, 1.749713], [1.733083, 3.485916, 1.754259], [1.732974, 5.222969, 0.01265], [-0.006657, 3.484066, 3.48785], [-0.00716, 5.224913, 5.229417], [1.734842, 3.487817, 5.222647], [1.734532, 5.219725, 3.490482], [-0.008433, 3.494287, 6.958689], [-0.006928, 5.22299, 8.708082], [1.737493, 3.490657, 8.702741], [1.735112, 5.224728, 6.964828], [-0.010117, 6.962141, 0.015501], [-0.014703, 8.684221, 1.774982], [1.733197, 6.948636, 1.766866], [1.78359, 8.655847, 0.045743], [-0.00878, 6.954157, 3.497237], [-0.007117, 8.702882, 5.225882], [1.734853, 6.960618, 5.227515], [1.73631, 8.698727, 3.493873], [-0.01124, 6.962362, 6.96649], [-0.038488, 8.662651, 8.666973], [1.737345, 6.956577, 8.702425], [1.73782, 8.696375, 6.958445], [3.482951, 0.011493, 0.015561], [3.483347, 1.749479, 1.75502], [5.220694, 0.008131, 1.750763], [5.220478, 1.74676, 0.012587], [3.483867, 0.009422, 3.499195], [3.47846, 1.751201, 5.223963], [5.214379, 0.008558, 5.227245], [5.22052, 1.746727, 3.486972], [3.477292, 0.013282, 6.962998], [3.492313, 1.766051, 8.705365], [5.214863, 0.008734, 8.706309], [5.217875, 1.750969, 6.962834], [3.483327, 3.494991, 0.014015], [3.477495, 5.221216, 1.754899], [5.219768, 3.483132, 1.751032], [5.212864, 5.223731, 0.01252], [3.476931, 3.485016, 3.488633], [3.476195, 5.222947, 5.226116], [5.218049, 3.485142, 5.224192], [5.217538, 5.220526, 3.488874], [3.479118, 3.491417, 6.962053], [3.476342, 5.224339, 8.705159], [5.219654, 3.487918, 8.705776], [5.215558, 5.222784, 6.96479], [3.47616, 6.960194, 0.016987], [3.490151, 8.702477, 1.76811], [5.217396, 6.959586, 1.754537], [5.215081, 8.702184, 0.012945], [3.478258, 6.958969, 3.493957], [3.476831, 8.700905, 5.227127], [5.215372, 6.960893, 5.22619], [5.219499, 8.701886, 3.490882], [3.477128, 6.959288, 6.963227], [3.484407, 8.696141, 8.701537], [5.213306, 6.959375, 8.705294], [5.213305, 8.700981, 6.963049], [6.967774, 0.004342, 0.0089], [6.962974, 1.739476, 1.743392], [8.708619, 0.001907, 1.731925], [8.70622, 1.730046, 0.006373], [6.956198, 0.00737, 3.485409], [6.955465, 1.746139, 5.221962], [8.691349, 0.007647, 5.22163], [8.697717, 1.739458, 3.478893], [6.943145, 0.008587, 6.958924], [6.953141, 1.747756, 8.708026], [8.663703, 0.011748, 8.691026], [8.6871, 1.747223, 6.959896], [6.954893, 3.482854, 0.011871], [6.954488, 5.217839, 1.750481], [8.697581, 3.475801, 1.743473], [8.691507, 5.218717, 0.012318], [6.958898, 3.478864, 3.483005], [6.953255, 5.220663, 5.224739], [8.690302, 3.48275, 5.222758], [8.690281, 5.218128, 3.487279], [6.953926, 3.484387, 6.965193], [6.951861, 5.220105, 8.706382], [8.688323, 3.484277, 8.708526], [8.686985, 5.221954, 6.96488], [6.94332, 6.954387, 0.013481], [6.95433, 8.703459, 1.751324], [8.685142, 6.952447, 1.754421], [8.665872, 8.686512, 0.017552], [6.953448, 6.961005, 3.488308], [6.951643, 8.702186, 5.223353], [8.687023, 6.960588, 5.224929], [8.688981, 8.70366, 3.487016], [6.947934, 6.959607, 6.963459], [6.941544, 8.697866, 8.70269], [8.674686, 6.951502, 8.708096], [8.674456, 8.703231, 6.954625]]}, "relaxed_by_dft_angstrom": {"symbols": ["F", "Ni", "Ni", "Ni", "Ni", "Ni", "Ni", "Ni", "Ni", "Ni", "Ni", "Ni", "Ni", "Ni", "Ni", "Ni", "Ni", "Ni", "Ni", "Ni", "Ni", "Ni", "Ni", "Ni", "Ni", "Ni", "Ni", "Ni", "Ni", "Ni", "Ni", "Ni", "Ni", "Ni", "Ni", "Ni", "Ni", "Ni", "Ni", "Ni", "Ni", "Ni", "Ni", "Ni", "Ni", "Ni", "Ni", "Ni", "Ni", "Ni", "Ni", "Ni", "Ni", "Ni", "Ni", "Ni", "Ni", "Ni", "Ni", "Ni", "Ni", "Ni", "Ni", "Ni", "Ni", "Ni", "Ni", "Ni", "Ni", "Ni", "Ni", "Ni", "Ni", "Ni", "Ni", "Ni", "Ni", "Ni", "Ni", "Ni", "Ni", "Ni", "Ni", "Ni", "Ni", "Ni", "Ni", "Ni", "Ni", "Ni", "Ni", "Ni", "Ni", "Ni", "Ni", "Ni", "Ni", "Ni", "Ni", "Ni", "Ni", "Ni", "Ni", "Ni", "Ni", "Ni", "Ni", "Ni"], "cell": [[10.4352, 0.0, 0.0], [0.0, 10.4352, 0.0], [0.0, 0.0, 10.4352]], "positions": [[0.431499, -0.404187, -0.413772], [0.002008, 1.73218, 1.735326], [1.758358, 0.018232, 1.789968], [1.759233, 1.787015, 0.02158], [-0.005163, 0.007555, 3.471941], [-0.006817, 1.750367, 5.219073], [1.733805, 0.007949, 5.227892], [1.736642, 1.748203, 3.489445], [-0.015785, 0.019189, 6.95655], [-0.014777, 1.786135, 8.683051], [1.791534, 0.082028, 8.650941], [1.737495, 1.766366, 6.94393], [-0.005029, 3.468918, 0.011536], [-0.007109, 5.215561, 1.754026], [1.736836, 3.486124, 1.75141], [1.733582, 5.224883, 0.011453], [-0.003656, 3.481983, 3.485363], [-0.004428, 5.219602, 5.223048], [1.739376, 3.489781, 5.222973], [1.739303, 5.220165, 3.492436], [-0.004328, 3.495577, 6.95517], [-0.004786, 5.225068, 8.708185], [1.738873, 3.488851, 8.702848], [1.735312, 5.226495, 6.967108], [-0.017029, 6.953733, 0.023564], [-0.016194, 8.678987, 1.788652], [1.736772, 6.941743, 1.768538], [1.78723, 8.651612, 0.084047], [-0.004772, 6.951505, 3.499034], [-0.004627, 8.704399, 5.228127], [1.735345, 6.963729, 5.229615], [1.738499, 8.699318, 3.491768], [-0.005385, 6.961911, 6.965275], [-0.076345, 8.654981, 8.658629], [1.732743, 6.966187, 8.709268], [1.733196, 8.705676, 6.969232], [3.486432, 0.019356, 0.022453], [3.481976, 1.750595, 1.754221], [5.223266, 0.010029, 1.753679], [5.223282, 1.750487, 0.013412], [3.486688, 0.007793, 3.498784], [3.480528, 1.74915, 5.224541], [5.22028, 0.008099, 5.221655], [5.219692, 1.749201, 3.488071], [3.479021, 0.009427, 6.962794], [3.498174, 1.766617, 8.704439], [5.214013, 0.008132, 8.707749], [5.217508, 1.749234, 6.961372], [3.486914, 3.495634, 0.011065], [3.480263, 5.221727, 1.752308], [5.219276, 3.484537, 1.752706], [5.219523, 5.218916, 0.011272], [3.476533, 3.486045, 3.489315], [3.475982, 5.226557, 5.229676], [5.216153, 3.486722, 5.225824], [5.215807, 5.222323, 3.490285], [3.478872, 3.491904, 6.963051], [3.474903, 5.226228, 8.706553], [5.219246, 3.489923, 8.702497], [5.212237, 5.226528, 6.965793], [3.477779, 6.960622, 0.012319], [3.496992, 8.701709, 1.76887], [5.216913, 6.958232, 1.752585], [5.213889, 8.704207, 0.011453], [3.478518, 6.960084, 3.494709], [3.475025, 8.703352, 5.229276], [5.211861, 6.962473, 5.229995], [5.218756, 8.699312, 3.492884], [3.471674, 6.966597, 6.970021], [3.473261, 8.70551, 8.708655], [5.212097, 6.963033, 8.706358], [5.212126, 8.703238, 6.966202], [6.969743, 0.00751, 0.011499], [6.963455, 1.741614, 1.744805], [8.707047, 0.001106, 1.734644], [8.706912, 1.731613, 0.00454], [6.957696, 0.006895, 3.48452], [6.953974, 1.749213, 5.222389], [8.68837, 0.009945, 5.219131], [8.697221, 1.7417, 3.47882], [6.94309, 0.007672, 6.955315], [6.952724, 1.748132, 8.705115], [8.652161, 0.017478, 8.684318], [8.687505, 1.750472, 6.960101], [6.957198, 3.481706, 0.010312], [6.952725, 5.218033, 1.753115], [8.696966, 3.47544, 1.745193], [8.687913, 5.215607, 0.013598], [6.957586, 3.480589, 3.484441], [6.951807, 5.222499, 5.226189], [8.689324, 3.484762, 5.222839], [8.688922, 5.218233, 3.489491], [6.952779, 3.486241, 6.965359], [6.949908, 5.220374, 8.70252], [8.69078, 3.486049, 8.704868], [8.689849, 5.22224, 6.961859], [6.942722, 6.951453, 0.011328], [6.952583, 8.70119, 1.751708], [8.683829, 6.951791, 1.757575], [8.652504, 8.679406, 0.022028], [6.951661, 6.961668, 3.490457], [6.9495, 8.699288, 5.223547], [8.689623, 6.958581, 5.225499], [8.690266, 8.701153, 3.489434], [6.947315, 6.960101, 6.963293], [6.947319, 8.698495, 8.702305], [8.67371, 6.942835, 8.705307], [8.673622, 8.701909, 6.946137]]}}, {"cell": "clean Σ5(210) tilt boundary", "dft_version": "0.2.0", "k_mesh": [5, 4, 2], "energy_eV": -514375.4687607335, "stress_GPa": [[2.1371, 0.0001, -0.1348], [0.0001, 3.2277, -0.0637], [-0.1348, -0.0637, -0.5934]], "total_site_moment_bohr_magnetons": 72.12, "start_made_by": "relaxation in the learned potential PET-OMat", "start_angstrom": {"symbols": ["Ni", "Ni", "Ni", "Ni", "Ni", "Ni", "Ni", "Ni", "Ni", "Ni", "Ni", "Ni", "Ni", "Ni", "Ni", "Ni", "Ni", "Ni", "Ni", "Ni", "Ni", "Ni", "Ni", "Ni", "Ni", "Ni", "Ni", "Ni", "Ni", "Ni", "Ni", "Ni", "Ni", "Ni", "Ni", "Ni", "Ni", "Ni", "Ni", "Ni", "Ni", "Ni", "Ni", "Ni", "Ni", "Ni", "Ni", "Ni", "Ni", "Ni", "Ni", "Ni", "Ni", "Ni", "Ni", "Ni", "Ni", "Ni", "Ni", "Ni", "Ni", "Ni", "Ni", "Ni", "Ni", "Ni", "Ni", "Ni", "Ni", "Ni", "Ni", "Ni", "Ni", "Ni", "Ni", "Ni", "Ni", "Ni", "Ni", "Ni", "Ni", "Ni", "Ni", "Ni", "Ni", "Ni", "Ni", "Ni"], "cell": [[6.9568, 0.0, 0.0], [0.0, 7.777939, -0.0], [-0.028987, 1.490772, 17.769768]], "positions": [[1.725689, 1.976491, 14.00694], [3.465594, 3.524766, 14.529342], [1.725414, 5.067471, 15.390601], [1.724205, 2.766764, 16.230009], [3.46329, 4.294978, 16.908952], [6.940482, 1.99427, 17.748361], [1.750888, 2.046204, 0.839851], [3.490792, 3.594479, 1.362253], [3.485547, 1.214253, 2.464736], [1.741833, 2.018969, 4.109696], [1.741341, 7.460923, 3.548519], [6.948535, 8.245686, 12.904457], [1.735941, 1.999016, 11.820674], [3.474649, 3.552001, 11.259497], [3.475516, 1.204352, 10.425096], [1.737266, 2.798121, 9.601908], [1.737673, 8.230225, 8.861344], [3.477462, 2.002513, 8.084547], [1.73902, 3.568457, 7.284646], [1.739609, 1.229714, 6.507849], [3.479215, 2.772849, 5.767285], [3.480165, 0.477648, 4.944097], [3.464889, 5.86546, 14.00694], [5.204794, 7.413736, 14.529342], [3.464614, 8.956441, 15.390601], [3.463405, 6.655733, 16.230009], [5.20249, 8.183947, 16.908952], [1.722882, 5.88324, 17.748361], [3.490088, 5.935173, 0.839851], [5.229992, 7.483448, 1.362253], [5.224747, 5.103223, 2.464736], [3.481033, 5.907939, 4.109696], [3.480541, 3.571954, 3.548519], [1.730935, 4.356716, 12.904457], [3.475141, 5.887986, 11.820674], [5.213849, 7.44097, 11.259497], [5.214716, 5.093322, 10.425096], [3.476466, 6.68709, 9.601908], [3.476873, 4.341256, 8.861344], [5.216662, 5.891482, 8.084547], [3.47822, 7.457426, 7.284646], [3.478809, 5.118683, 6.507849], [5.218415, 6.661819, 5.767285], [5.219365, 4.366617, 4.944097], [5.204089, 1.976491, 14.00694], [6.943994, 3.524766, 14.529342], [5.203814, 5.067471, 15.390601], [5.202605, 2.766764, 16.230009], [6.94169, 4.294978, 16.908952], [3.462082, 1.99427, 17.748361], [5.229288, 2.046204, 0.839851], [6.969192, 3.594479, 1.362253], [6.963947, 1.214253, 2.464736], [5.220233, 2.018969, 4.109696], [5.219741, 7.460923, 3.548519], [3.470135, 8.245686, 12.904457], [5.214341, 1.999016, 11.820674], [6.953049, 3.552001, 11.259497], [6.953916, 1.204352, 10.425096], [5.215666, 2.798121, 9.601908], [5.216073, 8.230225, 8.861344], [6.955862, 2.002513, 8.084547], [5.21742, 3.568457, 7.284646], [5.218009, 1.229714, 6.507849], [6.957615, 2.772849, 5.767285], [6.958565, 0.477648, 4.944097], [6.943289, 5.86546, 14.00694], [1.726394, 7.413736, 14.529342], [6.943014, 8.956441, 15.390601], [6.941805, 6.655733, 16.230009], [1.72409, 8.183947, 16.908952], [5.201282, 5.88324, 17.748361], [6.968488, 5.935173, 0.839851], [1.751592, 7.483448, 1.362253], [1.746347, 5.103223, 2.464736], [6.959433, 5.907939, 4.109696], [6.958941, 3.571954, 3.548519], [5.209335, 4.356716, 12.904457], [6.953541, 5.887986, 11.820674], [1.735449, 7.44097, 11.259497], [1.736316, 5.093322, 10.425096], [6.954866, 6.68709, 9.601908], [6.955273, 4.341256, 8.861344], [1.738262, 5.891482, 8.084547], [6.95662, 7.457426, 7.284646], [6.957209, 5.118683, 6.507849], [1.740015, 6.661819, 5.767285], [1.740965, 4.366617, 4.944097]]}, "relaxed_by_dft_angstrom": {"symbols": ["Ni", "Ni", "Ni", "Ni", "Ni", "Ni", "Ni", "Ni", "Ni", "Ni", "Ni", "Ni", "Ni", "Ni", "Ni", "Ni", "Ni", "Ni", "Ni", "Ni", "Ni", "Ni", "Ni", "Ni", "Ni", "Ni", "Ni", "Ni", "Ni", "Ni", "Ni", "Ni", "Ni", "Ni", "Ni", "Ni", "Ni", "Ni", "Ni", "Ni", "Ni", "Ni", "Ni", "Ni", "Ni", "Ni", "Ni", "Ni", "Ni", "Ni", "Ni", "Ni", "Ni", "Ni", "Ni", "Ni", "Ni", "Ni", "Ni", "Ni", "Ni", "Ni", "Ni", "Ni", "Ni", "Ni", "Ni", "Ni", "Ni", "Ni", "Ni", "Ni", "Ni", "Ni", "Ni", "Ni", "Ni", "Ni", "Ni", "Ni", "Ni", "Ni", "Ni", "Ni", "Ni", "Ni", "Ni", "Ni"], "cell": [[6.9568, 0.0, 0.0], [0.0, 7.777939, 0.0], [-0.028987, 1.490772, 17.769768]], "positions": [[1.725985, 1.972552, 14.000252], [3.465675, 3.532944, 14.53777], [1.725301, 5.07047, 15.395501], [1.724402, 2.764962, 16.223142], [3.463093, 4.296779, 16.915819], [6.940594, 1.991271, 17.74346], [1.750807, 2.038026, 0.831423], [3.490496, 3.598417, 1.368941], [3.485881, 1.221099, 2.466996], [1.742325, 2.009432, 4.12137], [1.741879, 7.462393, 3.549347], [6.948201, 8.238841, 12.902197], [1.735403, 1.997546, 11.819846], [3.474157, 3.561537, 11.247823], [3.475233, 1.210341, 10.416541], [1.736974, 2.797215, 9.600503], [1.737571, 8.229402, 8.856808], [3.477402, 2.004237, 8.085435], [1.739079, 3.566733, 7.283758], [1.739711, 1.230537, 6.512385], [3.479508, 2.773755, 5.76869], [3.480449, 0.471659, 4.952652], [3.465185, 5.861522, 14.000252], [5.204875, 7.421913, 14.53777], [3.464501, 8.95944, 15.395501], [3.463602, 6.653932, 16.223142], [5.202293, 8.185749, 16.915819], [1.722994, 5.880241, 17.74346], [3.490007, 5.926995, 0.831423], [5.229696, 7.487387, 1.368941], [5.225081, 5.110068, 2.466996], [3.481525, 5.898402, 4.12137], [3.481079, 3.573424, 3.549347], [1.730601, 4.349871, 12.902197], [3.474603, 5.886515, 11.819846], [5.213357, 7.450507, 11.247823], [5.214433, 5.09931, 10.416541], [3.476174, 6.686184, 9.600503], [3.476771, 4.340433, 8.856808], [5.216602, 5.893207, 8.085435], [3.478279, 7.455702, 7.283758], [3.478911, 5.119506, 6.512385], [5.218708, 6.662724, 5.76869], [5.219649, 4.360629, 4.952652], [5.204385, 1.972552, 14.000252], [6.944075, 3.532944, 14.53777], [5.203701, 5.07047, 15.395501], [5.202802, 2.764962, 16.223142], [6.941493, 4.296779, 16.915819], [3.462194, 1.991271, 17.74346], [5.229207, 2.038026, 0.831423], [6.968896, 3.598417, 1.368941], [6.964281, 1.221099, 2.466996], [5.220725, 2.009432, 4.12137], [5.220279, 7.462393, 3.549347], [3.469801, 8.238841, 12.902197], [5.213803, 1.997546, 11.819846], [6.952557, 3.561537, 11.247823], [6.953633, 1.210341, 10.416541], [5.215374, 2.797215, 9.600503], [5.215971, 8.229402, 8.856808], [6.955802, 2.004237, 8.085435], [5.217479, 3.566733, 7.283758], [5.218111, 1.230537, 6.512385], [6.957908, 2.773755, 5.76869], [6.958849, 0.471659, 4.952652], [6.943585, 5.861522, 14.000252], [1.726475, 7.421913, 14.53777], [6.942901, 8.95944, 15.395501], [6.942002, 6.653932, 16.223142], [1.723893, 8.185749, 16.915819], [5.201394, 5.880241, 17.74346], [6.968407, 5.926995, 0.831423], [1.751296, 7.487387, 1.368941], [1.746681, 5.110068, 2.466996], [6.959925, 5.898402, 4.12137], [6.959479, 3.573424, 3.549347], [5.209001, 4.349871, 12.902197], [6.953003, 5.886515, 11.819846], [1.734957, 7.450507, 11.247823], [1.736033, 5.09931, 10.416541], [6.954574, 6.686184, 9.600503], [6.955171, 4.340433, 8.856808], [1.738202, 5.893207, 8.085435], [6.956679, 7.455702, 7.283758], [6.957311, 5.119506, 6.512385], [1.740308, 6.662724, 5.76869], [1.741249, 4.360629, 4.952652]]}}, {"cell": "Σ5(210) tilt boundary with one F", "site": "in place of one Ni, 1.0 Å from site 1, with like sites only 2.18 Å apart, 4 neighbours at 1.92–2.19 Å and the next at 2.67", "energy_from_the_grain_eV": -1.416, "dft_version": "0.2.0", "k_mesh": [5, 4, 2], "energy_eV": -509338.24734840146, "stress_GPa": [[1.608, 0.0173, -0.1105], [0.0173, 2.3276, 0.0887], [-0.1105, 0.0887, -0.7372]], "total_site_moment_bohr_magnetons": 71.67, "start_made_by": "relaxation in the learned potential PET-MAD", "start_angstrom": {"symbols": ["Ni", "Ni", "Ni", "Ni", "Ni", "Ni", "Ni", "Ni", "Ni", "Ni", "Ni", "Ni", "Ni", "Ni", "Ni", "Ni", "Ni", "Ni", "Ni", "Ni", "Ni", "Ni", "Ni", "Ni", "Ni", "Ni", "Ni", "Ni", "Ni", "Ni", "Ni", "Ni", "Ni", "Ni", "Ni", "Ni", "Ni", "Ni", "Ni", "Ni", "Ni", "Ni", "Ni", "Ni", "Ni", "Ni", "Ni", "Ni", "Ni", "Ni", "Ni", "Ni", "Ni", "Ni", "Ni", "Ni", "Ni", "Ni", "Ni", "Ni", "Ni", "Ni", "Ni", "Ni", "Ni", "Ni", "Ni", "Ni", "Ni", "Ni", "Ni", "Ni", "Ni", "Ni", "Ni", "Ni", "Ni", "Ni", "F", "Ni", "Ni", "Ni", "Ni", "Ni", "Ni", "Ni", "Ni", "Ni"], "cell": [[6.9568, 0.0, 0.0], [0.0, 7.777939, 0.0], [-0.028987, 1.490772, 17.769768]], "positions": [[1.795782, 1.961259, 14.028913], [3.46458, 3.534256, 14.631609], [1.690094, 5.051348, 15.366508], [1.725563, 2.75018, 16.250748], [3.460941, 4.290515, 16.932537], [6.938883, 1.978484, 17.765179], [1.751766, 2.022761, 0.850758], [3.48897, 3.593757, 1.370861], [3.485912, 1.207571, 2.477933], [1.741819, 2.008401, 4.122551], [1.741226, 7.458436, 3.5589], [6.940084, 8.56678, 12.976133], [1.76909, 2.016572, 11.822616], [3.474076, 3.578932, 11.175335], [3.474271, 1.190714, 10.411634], [1.736581, 2.806004, 9.603402], [1.730529, 8.238778, 8.840047], [3.477871, 2.011717, 8.082669], [1.737684, 3.571915, 7.287052], [1.742077, 1.233807, 6.509389], [3.479443, 2.776861, 5.768572], [3.480311, 0.468871, 4.957564], [3.462578, 5.858024, 14.003514], [5.231633, 7.403689, 14.554587], [3.463698, 8.916267, 15.438359], [3.462347, 6.619688, 16.223], [5.212162, 8.157561, 16.926559], [1.710581, 5.854598, 17.728449], [3.488966, 5.906121, 0.820669], [5.230239, 7.462731, 1.378237], [5.227961, 5.101022, 2.463011], [3.481467, 5.895303, 4.123258], [3.481334, 3.571715, 3.550425], [1.841089, 4.246428, 12.912761], [3.478497, 5.881226, 11.811996], [5.206028, 7.47369, 11.198356], [5.254917, 5.10075, 10.452028], [3.479029, 6.668191, 9.597358], [3.477552, 4.347411, 8.848906], [5.222182, 5.891604, 8.101543], [3.478653, 7.455097, 7.288668], [3.478861, 5.121616, 6.517987], [5.217736, 6.658849, 5.777054], [5.21975, 4.36034, 4.953783], [5.132279, 1.96421, 14.027636], [6.943117, 3.473785, 14.497989], [5.235462, 5.051402, 15.367332], [5.198198, 2.750314, 16.250552], [6.940096, 4.273159, 16.911834], [3.460719, 1.974698, 17.763385], [5.225434, 2.022997, 0.850331], [6.967736, 3.57977, 1.369721], [6.964144, 1.207926, 2.478986], [5.221267, 2.008476, 4.122612], [5.221425, 7.458395, 3.55855], [3.469435, 8.183979, 12.920427], [5.176485, 2.020157, 11.820833], [6.952317, 3.598372, 11.328289], [6.952283, 1.264967, 10.401137], [5.216401, 2.808196, 9.603186], [5.222706, 8.238855, 8.843244], [6.955405, 2.015597, 8.074663], [5.218715, 3.57213, 7.286839], [5.215373, 1.233679, 6.50975], [6.957813, 2.776714, 5.768207], [6.958549, 0.467486, 4.963683], [6.936578, 5.729925, 13.804539], [1.696859, 7.404784, 14.563478], [6.940396, 8.968857, 15.426512], [6.939802, 6.617896, 16.149292], [1.710913, 8.158165, 16.92787], [5.210547, 5.8546, 17.728853], [6.967387, 5.900323, 0.808191], [1.748451, 7.462853, 1.378644], [1.743951, 5.10116, 2.462999], [6.959971, 5.895567, 4.12629], [6.959934, 3.57321, 3.549388], [5.09904, 4.25271, 12.911761], [6.997416, 6.619801, 12.123194], [1.749289, 7.471941, 11.187942], [1.699994, 5.097691, 10.448449], [6.953491, 6.685643, 9.604197], [6.955276, 4.343873, 8.889006], [1.733317, 5.892167, 8.102102], [6.95617, 7.456229, 7.285758], [6.957337, 5.118546, 6.521322], [1.741023, 6.658967, 5.777525], [1.740933, 4.36032, 4.953999]]}, "relaxed_by_dft_angstrom": {"symbols": ["Ni", "Ni", "Ni", "Ni", "Ni", "Ni", "Ni", "Ni", "Ni", "Ni", "Ni", "Ni", "Ni", "Ni", "Ni", "Ni", "Ni", "Ni", "Ni", "Ni", "Ni", "Ni", "Ni", "Ni", "Ni", "Ni", "Ni", "Ni", "Ni", "Ni", "Ni", "Ni", "Ni", "Ni", "Ni", "Ni", "Ni", "Ni", "Ni", "Ni", "Ni", "Ni", "Ni", "Ni", "Ni", "Ni", "Ni", "Ni", "Ni", "Ni", "Ni", "Ni", "Ni", "Ni", "Ni", "Ni", "Ni", "Ni", "Ni", "Ni", "Ni", "Ni", "Ni", "Ni", "Ni", "Ni", "Ni", "Ni", "Ni", "Ni", "Ni", "Ni", "Ni", "Ni", "Ni", "Ni", "Ni", "Ni", "F", "Ni", "Ni", "Ni", "Ni", "Ni", "Ni", "Ni", "Ni", "Ni"], "cell": [[6.9568, 0.0, 0.0], [0.0, 7.777939, 0.0], [-0.028987, 1.490772, 17.769768]], "positions": [[1.819028, 1.964234, 14.025381], [3.461956, 3.531875, 14.618574], [1.697024, 5.037595, 15.368855], [1.717637, 2.741329, 16.249552], [3.460029, 4.28006, 16.928403], [6.938608, 1.974281, 17.764964], [1.750891, 2.019967, 0.844041], [3.48837, 3.587258, 1.370414], [3.485005, 1.206584, 2.473845], [1.743811, 2.01063, 4.115481], [1.739632, 7.460124, 3.558115], [6.937726, 8.653255, 12.982786], [1.785663, 2.011758, 11.814106], [3.473193, 3.574733, 11.178329], [3.477446, 1.201505, 10.402012], [1.730256, 2.804884, 9.598355], [1.731641, 8.236667, 8.840461], [3.478432, 2.0089, 8.080728], [1.742272, 3.574176, 7.285581], [1.742828, 1.234968, 6.504228], [3.480103, 2.777755, 5.766071], [3.480968, 0.471755, 4.9531], [3.463715, 5.844792, 14.001184], [5.200329, 7.394201, 14.574197], [3.462867, 8.92445, 15.453317], [3.461926, 6.622774, 16.229753], [5.212796, 8.154027, 16.928137], [1.714993, 5.849865, 17.729126], [3.488342, 5.905981, 0.830023], [5.233296, 7.45823, 1.379295], [5.231376, 5.0997, 2.462682], [3.481679, 5.897905, 4.114723], [3.481441, 3.574453, 3.549231], [1.839063, 4.25353, 12.916443], [3.476604, 5.859392, 11.810945], [5.195122, 7.446645, 11.188523], [5.253637, 5.098963, 10.450866], [3.479441, 6.674917, 9.602679], [3.478268, 4.346336, 8.847732], [5.22135, 5.89369, 8.097816], [3.479273, 7.45703, 7.289675], [3.479615, 5.124118, 6.510132], [5.217233, 6.66194, 5.773673], [5.220704, 4.362829, 4.951453], [5.105327, 1.966786, 14.026766], [6.942639, 3.437027, 14.480029], [5.228829, 5.037215, 15.371873], [5.205418, 2.742337, 16.249846], [6.939953, 4.268751, 16.902803], [3.46039, 1.971132, 17.768573], [5.225329, 2.020212, 0.844317], [6.967545, 3.571744, 1.364269], [6.963362, 1.209272, 2.477033], [5.219565, 2.01062, 4.115702], [5.223066, 7.460085, 3.557727], [3.470597, 8.186694, 12.910112], [5.160771, 2.018298, 11.814232], [6.953249, 3.5758, 11.319211], [6.953059, 1.263103, 10.393946], [5.223898, 2.806987, 9.597477], [5.224514, 8.236238, 8.841504], [6.956757, 2.015398, 8.069511], [5.216102, 3.57417, 7.285069], [5.216504, 1.234707, 6.50491], [6.958615, 2.77993, 5.766038], [6.959148, 0.472082, 4.960701], [6.935629, 5.694856, 13.82196], [1.730856, 7.396166, 14.58304], [6.94017, 8.946075, 15.421853], [6.939649, 6.614432, 16.151835], [1.70939, 8.154427, 16.929366], [5.205466, 5.849745, 17.729917], [6.966812, 5.892263, 0.80009], [1.743902, 7.458517, 1.379782], [1.738704, 5.099644, 2.462865], [6.960087, 5.89671, 4.126145], [6.959721, 3.574717, 3.546452], [5.096056, 4.255664, 12.919024], [6.995064, 6.814407, 12.261508], [1.758936, 7.443935, 11.180001], [1.701075, 5.096285, 10.446375], [6.954393, 6.682341, 9.597998], [6.956054, 4.348828, 8.890231], [1.73615, 5.894618, 8.098259], [6.957535, 7.455988, 7.284278], [6.958297, 5.11731, 6.518984], [1.742988, 6.66199, 5.773911], [1.741086, 4.362765, 4.951409]]}}, {"cell": "Σ5(210) tilt boundary with one F", "site": "in place of one Ni, 0.8 Å from site 1, with like sites only 2.18 Å apart, 4 neighbours at 1.92–2.20 Å and the next at 2.65", "energy_from_the_grain_eV": -1.399, "dft_version": "0.2.0", "k_mesh": [5, 4, 2], "energy_eV": -509338.2295736946, "stress_GPa": [[1.7018, -0.1053, 0.2148], [-0.1053, 2.5687, 0.1827], [0.2148, 0.1827, -0.2896]], "total_site_moment_bohr_magnetons": 71.72, "start_made_by": "relaxation in the learned potential PET-MAD", "start_angstrom": {"symbols": ["Ni", "Ni", "Ni", "Ni", "Ni", "Ni", "Ni", "Ni", "Ni", "Ni", "Ni", "Ni", "Ni", "Ni", "Ni", "Ni", "Ni", "Ni", "Ni", "Ni", "Ni", "Ni", "Ni", "Ni", "Ni", "Ni", "Ni", "Ni", "Ni", "Ni", "Ni", "Ni", "Ni", "Ni", "Ni", "Ni", "Ni", "Ni", "Ni", "Ni", "Ni", "Ni", "Ni", "Ni", "Ni", "Ni", "Ni", "Ni", "Ni", "Ni", "Ni", "F", "Ni", "Ni", "Ni", "Ni", "Ni", "Ni", "Ni", "Ni", "Ni", "Ni", "Ni", "Ni", "Ni", "Ni", "Ni", "Ni", "Ni", "Ni", "Ni", "Ni", "Ni", "Ni", "Ni", "Ni", "Ni", "Ni", "Ni", "Ni", "Ni", "Ni", "Ni", "Ni", "Ni", "Ni", "Ni", "Ni"], "cell": [[6.9568, 0.0, 0.0], [0.0, 7.777939, 0.0], [-0.028987, 1.490772, 17.769768]], "positions": [[1.729577, 1.99858, 13.997422], [3.469928, 3.560024, 14.551532], [1.720754, 5.098547, 15.409817], [1.716444, 2.801397, 16.214691], [3.482576, 4.337615, 16.91705], [6.942703, 2.010465, 17.751551], [1.781845, 2.035684, 0.811949], [3.540539, 3.634383, 1.353541], [3.480619, 1.258257, 2.481161], [1.707674, 1.986202, 4.151173], [1.772231, 7.454872, 3.571737], [6.944849, 8.250214, 12.904565], [1.725689, 1.995705, 11.816724], [3.464121, 3.558727, 11.251887], [3.463267, 1.207852, 10.414253], [1.721924, 2.792884, 9.595166], [1.722347, 8.222941, 8.85969], [3.460389, 1.997803, 8.078822], [1.713215, 3.557771, 7.268928], [1.715434, 1.219709, 6.519061], [3.460953, 2.772023, 5.764739], [3.464717, 0.467174, 4.984952], [3.470855, 5.87752, 14.007464], [5.204109, 7.446242, 14.546029], [3.472584, 8.989384, 15.391082], [3.46966, 6.677907, 16.22015], [5.207733, 8.211597, 16.914619], [1.720602, 5.930206, 17.745546], [3.505746, 5.949095, 0.769692], [5.199128, 7.513165, 1.366224], [5.132325, 5.197141, 2.47017], [3.474134, 5.873255, 4.213696], [3.473324, 3.556373, 3.545593], [1.728105, 4.362571, 12.910768], [3.464523, 5.884542, 11.826438], [5.204072, 7.447766, 11.251471], [5.201987, 5.092329, 10.423846], [3.461973, 6.678318, 9.607551], [3.460677, 4.330125, 8.858276], [5.201725, 5.879542, 8.095376], [3.460614, 7.438945, 7.294265], [3.457985, 5.094682, 6.52594], [5.206362, 6.641727, 5.785196], [5.231714, 4.339438, 4.93545], [5.207651, 2.00175, 14.000727], [6.945654, 3.561329, 14.542985], [5.217734, 5.102811, 15.414833], [5.217089, 2.793771, 16.231348], [6.933166, 4.329393, 16.944193], [3.462297, 2.040798, 17.736953], [5.26402, 2.061638, 0.852059], [7.544929, 3.41643, 1.658736], [6.935569, 0.990441, 2.520477], [5.202909, 1.967773, 4.124156], [5.162532, 7.432016, 3.563843], [3.468156, 8.250052, 12.902175], [5.203144, 1.995201, 11.818734], [6.942384, 3.558478, 11.255438], [6.941455, 1.209528, 10.412327], [5.202518, 2.791872, 9.596852], [5.20169, 8.222595, 8.859639], [6.940228, 2.001882, 8.069224], [5.206661, 3.556571, 7.276502], [5.204958, 1.219915, 6.518889], [6.932857, 2.76918, 5.714391], [6.939663, 0.43336, 4.970201], [6.945609, 5.891402, 14.010644], [1.731883, 7.446084, 14.5373], [6.943689, 8.984526, 15.390306], [6.950922, 6.68286, 16.247616], [1.733218, 8.236854, 16.901421], [5.263959, 5.901977, 17.781763], [6.956507, 5.969753, 0.862805], [1.777628, 7.496002, 1.36995], [1.865418, 5.260146, 2.492093], [6.946274, 5.886924, 4.077587], [6.851394, 3.552331, 3.400779], [5.205376, 4.361719, 12.911382], [6.942047, 5.883239, 11.829282], [1.724165, 7.447802, 11.252376], [1.72369, 5.092746, 10.424261], [6.940402, 6.678839, 9.609845], [6.940431, 4.331905, 8.861159], [1.719133, 5.880102, 8.096096], [6.940869, 7.440747, 7.296036], [6.941491, 5.106523, 6.508751], [1.717562, 6.636826, 5.782622], [1.687546, 4.333565, 4.907965]]}, "relaxed_by_dft_angstrom": {"symbols": ["Ni", "Ni", "Ni", "Ni", "Ni", "Ni", "Ni", "Ni", "Ni", "Ni", "Ni", "Ni", "Ni", "Ni", "Ni", "Ni", "Ni", "Ni", "Ni", "Ni", "Ni", "Ni", "Ni", "Ni", "Ni", "Ni", "Ni", "Ni", "Ni", "Ni", "Ni", "Ni", "Ni", "Ni", "Ni", "Ni", "Ni", "Ni", "Ni", "Ni", "Ni", "Ni", "Ni", "Ni", "Ni", "Ni", "Ni", "Ni", "Ni", "Ni", "Ni", "F", "Ni", "Ni", "Ni", "Ni", "Ni", "Ni", "Ni", "Ni", "Ni", "Ni", "Ni", "Ni", "Ni", "Ni", "Ni", "Ni", "Ni", "Ni", "Ni", "Ni", "Ni", "Ni", "Ni", "Ni", "Ni", "Ni", "Ni", "Ni", "Ni", "Ni", "Ni", "Ni", "Ni", "Ni", "Ni", "Ni"], "cell": [[6.9568, 0.0, 0.0], [0.0, 7.777939, 0.0], [-0.028987, 1.490772, 17.769768]], "positions": [[1.737988, 2.005001, 14.00243], [3.478643, 3.56102, 14.552879], [1.731729, 5.095485, 15.396714], [1.726959, 2.799999, 16.231512], [3.494186, 4.329628, 16.919578], [6.945052, 2.042744, 17.760909], [1.780393, 2.068007, 0.838432], [3.573982, 3.64463, 1.355383], [3.472314, 1.23714, 2.478855], [1.710983, 1.98862, 4.132442], [1.746638, 7.4328, 3.568114], [6.947975, 8.252461, 12.904884], [1.718888, 1.992129, 11.819139], [3.460049, 3.553345, 11.254625], [3.460032, 1.201954, 10.417969], [1.717827, 2.785643, 9.597416], [1.717598, 8.217319, 8.859037], [3.454795, 1.990349, 8.081148], [1.708409, 3.54944, 7.273146], [1.709023, 1.211453, 6.512778], [3.448178, 2.756858, 5.764826], [3.449293, 0.447012, 4.977], [3.478613, 5.8836, 14.001392], [5.208071, 7.448845, 14.544997], [3.47622, 8.997467, 15.402914], [3.477361, 6.684335, 16.220201], [5.221915, 8.218119, 16.915762], [1.755823, 5.924754, 17.69361], [3.504802, 5.95903, 0.786205], [5.210522, 7.511977, 1.364595], [5.133301, 5.191636, 2.47543], [3.464789, 5.876739, 4.190638], [3.471194, 3.556135, 3.54741], [1.726723, 4.360664, 12.910694], [3.458844, 5.879754, 11.821414], [5.199115, 7.443737, 11.255929], [5.197088, 5.087851, 10.420141], [3.457515, 6.673656, 9.603651], [3.455347, 4.323423, 8.859471], [5.194139, 5.873224, 8.089166], [3.453088, 7.433619, 7.289601], [3.448304, 5.090705, 6.519873], [5.203133, 6.641114, 5.785877], [5.213578, 4.341176, 4.937556], [5.209694, 2.003984, 14.00601], [6.949663, 3.562853, 14.548231], [5.22275, 5.105212, 15.410077], [5.224219, 2.802568, 16.243297], [6.940294, 4.332006, 16.939966], [3.462679, 2.041559, 17.750084], [5.269525, 2.082204, 0.884464], [7.73286, 3.629656, 1.706041], [6.937842, 1.005447, 2.530893], [5.168619, 1.959315, 4.133798], [5.165495, 7.426557, 3.561377], [3.466116, 8.249312, 12.904909], [5.200689, 1.991719, 11.821809], [6.938843, 3.554853, 11.250964], [6.936405, 1.202666, 10.4127], [5.197058, 2.785395, 9.598752], [5.195605, 8.216351, 8.859372], [6.932684, 1.995578, 8.069909], [5.196657, 3.548587, 7.272353], [5.196572, 1.211782, 6.516226], [6.928633, 2.763611, 5.712904], [6.934557, 0.442987, 4.959208], [6.951161, 5.893561, 14.00402], [1.738302, 7.450369, 14.540218], [6.951403, 8.989333, 15.39121], [6.951495, 6.682103, 16.238217], [1.728437, 8.224785, 16.912584], [5.266308, 5.912732, 17.777318], [6.954299, 6.008264, 0.830495], [1.778674, 7.506572, 1.370483], [1.857739, 5.226925, 2.505087], [6.928485, 5.868611, 4.097528], [6.800805, 3.473484, 3.376099], [5.205908, 4.357719, 12.90544], [6.93839, 5.879465, 11.823704], [1.720901, 7.444968, 11.252412], [1.7194, 5.087619, 10.420983], [6.935404, 6.672601, 9.606373], [6.933931, 4.326384, 8.856113], [1.715237, 5.873896, 8.090357], [6.935896, 7.437695, 7.293691], [6.933593, 5.094566, 6.505185], [1.704848, 6.62748, 5.777607], [1.679715, 4.322425, 4.907759]]}}, {"cell": "Σ5(210) tilt boundary with one F", "site": "interstitial, 5 neighbours at 1.97–2.07 Å and the next at 2.85", "energy_from_the_grain_eV": -1.373, "dft_version": "0.2.0", "k_mesh": [5, 4, 2], "energy_eV": -515183.4417739147, "stress_GPa": [[-0.0888, 0.0048, -0.1383], [0.0048, 0.7367, -0.0906], [-0.1383, -0.0906, -2.6895]], "total_site_moment_bohr_magnetons": 72.26, "start_made_by": "relaxation in the learned potential PET-MAD", "start_angstrom": {"symbols": ["Ni", "Ni", "Ni", "Ni", "Ni", "Ni", "Ni", "Ni", "Ni", "Ni", "Ni", "Ni", "Ni", "Ni", "Ni", "Ni", "Ni", "Ni", "Ni", "Ni", "Ni", "Ni", "Ni", "Ni", "Ni", "Ni", "Ni", "Ni", "Ni", "Ni", "Ni", "Ni", "Ni", "Ni", "Ni", "Ni", "Ni", "Ni", "Ni", "Ni", "Ni", "Ni", "Ni", "Ni", "Ni", "Ni", "Ni", "Ni", "Ni", "Ni", "Ni", "Ni", "Ni", "Ni", "Ni", "Ni", "Ni", "Ni", "Ni", "Ni", "Ni", "Ni", "Ni", "Ni", "Ni", "Ni", "Ni", "Ni", "Ni", "Ni", "Ni", "Ni", "Ni", "Ni", "Ni", "Ni", "Ni", "Ni", "Ni", "Ni", "Ni", "Ni", "Ni", "Ni", "Ni", "Ni", "Ni", "Ni", "F"], "cell": [[6.9568, 0.0, 0.0], [0.0, 7.777939, 0.0], [-0.028987, 1.490772, 17.769768]], "positions": [[1.659999, 2.017996, 14.021773], [3.479865, 3.456313, 14.560974], [1.716968, 5.026241, 15.446801], [1.733669, 2.747068, 16.266439], [3.479113, 4.284874, 16.929007], [6.94978, 1.99139, 17.783848], [1.764154, 2.039604, 0.858138], [3.507749, 3.595838, 1.373099], [3.496558, 1.215543, 2.476874], [1.753452, 2.009678, 4.107388], [1.75264, 7.459851, 3.553884], [7.03336, 8.228572, 12.897551], [1.660105, 2.041845, 11.793316], [3.485814, 3.479222, 11.219328], [3.474264, 1.205292, 10.382207], [1.743991, 2.771608, 9.553207], [1.753842, 8.215491, 8.806145], [3.487365, 1.992699, 8.048942], [1.752639, 3.556189, 7.256572], [1.75195, 1.223794, 6.482717], [3.489443, 2.766877, 5.747748], [3.490109, 0.466274, 4.94221], [3.369242, 5.711919, 14.049377], [5.298959, 7.430353, 14.737118], [3.46606, 8.958706, 15.418696], [3.465332, 6.644056, 16.240095], [5.215437, 8.181043, 16.97506], [1.738254, 5.871414, 17.768856], [3.50363, 5.923683, 0.856009], [5.236577, 7.493846, 1.395449], [5.235573, 5.102981, 2.472552], [3.492259, 5.896055, 4.112661], [3.490911, 3.573498, 3.544809], [1.668405, 4.28842, 12.899911], [3.375426, 5.732828, 11.763186], [5.294636, 7.459192, 11.045439], [5.217873, 5.079625, 10.394846], [3.473781, 6.671951, 9.574895], [3.489704, 4.322067, 8.834577], [5.222863, 5.878547, 8.06684], [3.486685, 7.440988, 7.256739], [3.490933, 5.108241, 6.49315], [5.229023, 6.650655, 5.761592], [5.229582, 4.356125, 4.939569], [5.263282, 1.948928, 14.011582], [6.92917, 3.541699, 14.605302], [5.21132, 5.051868, 15.40802], [5.20984, 2.745897, 16.249351], [6.940716, 4.280231, 16.951901], [3.4762, 1.989015, 17.76973], [5.236899, 2.037865, 0.85752], [6.97652, 3.600586, 1.377741], [6.976478, 1.215994, 2.47683], [5.231438, 2.010519, 4.103892], [5.231914, 7.458034, 3.563276], [3.31821, 8.592838, 12.894886], [5.273306, 1.969245, 11.798722], [6.935286, 3.57026, 11.168958], [6.980706, 1.212624, 10.342945], [5.220521, 2.77287, 9.565555], [5.230802, 8.222839, 8.776952], [6.965933, 1.996863, 8.037941], [5.220122, 3.55522, 7.256003], [5.226942, 1.223797, 6.477819], [6.96745, 2.768704, 5.748631], [6.970567, 0.468385, 4.941435], [6.989702, 5.842712, 14.010722], [1.736813, 7.431978, 14.581799], [6.973591, 8.970642, 15.461087], [6.976791, 6.631857, 16.269248], [1.744783, 8.176092, 16.955959], [5.210699, 5.874164, 17.75308], [6.980966, 5.928899, 0.867199], [1.768432, 7.488615, 1.385149], [1.761496, 5.102545, 2.471983], [6.971831, 5.896098, 4.11146], [6.97197, 3.574094, 3.547716], [5.255202, 4.219534, 12.897889], [6.995803, 5.870506, 11.800354], [1.746186, 7.458926, 11.196512], [1.726955, 5.050841, 10.35837], [6.989146, 6.65613, 9.548582], [6.954822, 4.319451, 8.809035], [1.752377, 5.874602, 8.052839], [6.972346, 7.443259, 7.249881], [6.96591, 5.108764, 6.490823], [1.752237, 6.651628, 5.754806], [1.752537, 4.356298, 4.941395], [4.505831, 7.018405, 12.922767]]}, "relaxed_by_dft_angstrom": {"symbols": ["Ni", "Ni", "Ni", "Ni", "Ni", "Ni", "Ni", "Ni", "Ni", "Ni", "Ni", "Ni", "Ni", "Ni", "Ni", "Ni", "Ni", "Ni", "Ni", "Ni", "Ni", "Ni", "Ni", "Ni", "Ni", "Ni", "Ni", "Ni", "Ni", "Ni", "Ni", "Ni", "Ni", "Ni", "Ni", "Ni", "Ni", "Ni", "Ni", "Ni", "Ni", "Ni", "Ni", "Ni", "Ni", "Ni", "Ni", "Ni", "Ni", "Ni", "Ni", "Ni", "Ni", "Ni", "Ni", "Ni", "Ni", "Ni", "Ni", "Ni", "Ni", "Ni", "Ni", "Ni", "Ni", "Ni", "Ni", "Ni", "Ni", "Ni", "Ni", "Ni", "Ni", "Ni", "Ni", "Ni", "Ni", "Ni", "Ni", "Ni", "Ni", "Ni", "Ni", "Ni", "Ni", "Ni", "Ni", "Ni", "F"], "cell": [[6.9568, 0.0, 0.0], [0.0, 7.777939, 0.0], [-0.028987, 1.490772, 17.769768]], "positions": [[1.642303, 2.029936, 14.031323], [3.476867, 3.454414, 14.559526], [1.721571, 5.045347, 15.456581], [1.732982, 2.75793, 16.267911], [3.48213, 4.286396, 16.928338], [6.950433, 1.985237, 17.778135], [1.763412, 2.035568, 0.861086], [3.509103, 3.589039, 1.374626], [3.493064, 1.207294, 2.476578], [1.75218, 2.001014, 4.107962], [1.752949, 7.452476, 3.549849], [7.038938, 8.238771, 12.897923], [1.648042, 2.044602, 11.785504], [3.483697, 3.472795, 11.218401], [3.4802, 1.196067, 10.39467], [1.7453, 2.77569, 9.554613], [1.760343, 8.207773, 8.823578], [3.488472, 1.986335, 8.051939], [1.752502, 3.551813, 7.255976], [1.751428, 1.214696, 6.48939], [3.489426, 2.759488, 5.748043], [3.489901, 0.461539, 4.9413], [3.380795, 5.707227, 14.038391], [5.31399, 7.433894, 14.686614], [3.470543, 8.95812, 15.408925], [3.472687, 6.644266, 16.226036], [5.199435, 8.178159, 16.95793], [1.739512, 5.872087, 17.772915], [3.503365, 5.918364, 0.849944], [5.239399, 7.483847, 1.390708], [5.235077, 5.097831, 2.469841], [3.491976, 5.888962, 4.109541], [3.490174, 3.56445, 3.546037], [1.669536, 4.291912, 12.900861], [3.385185, 5.716241, 11.779269], [5.316893, 7.452675, 11.094328], [5.218453, 5.07689, 10.397063], [3.483119, 6.665966, 9.591588], [3.49274, 4.318698, 8.834143], [5.225128, 5.873955, 8.066058], [3.488943, 7.435336, 7.261792], [3.492934, 5.102245, 6.491507], [5.229096, 6.647202, 5.75809], [5.231582, 4.350887, 4.936101], [5.271004, 1.986558, 14.016887], [6.931563, 3.558404, 14.603594], [5.210477, 5.058628, 15.406686], [5.21072, 2.748615, 16.256985], [6.938716, 4.282635, 16.956292], [3.474409, 1.989164, 17.770263], [5.237297, 2.03106, 0.862813], [6.974776, 3.597667, 1.379144], [6.976893, 1.207357, 2.473312], [5.232758, 2.002066, 4.100513], [5.229941, 7.450365, 3.557328], [3.336287, 8.708158, 12.902655], [5.275885, 1.997765, 11.795561], [6.939115, 3.57673, 11.177234], [6.979948, 1.207572, 10.348654], [5.222339, 2.770334, 9.561252], [5.219557, 8.212426, 8.806876], [6.966077, 1.985906, 8.046395], [5.222211, 3.548756, 7.253998], [5.228069, 1.216366, 6.48021], [6.968856, 2.760274, 5.750816], [6.970465, 0.461404, 4.940389], [6.986865, 5.8488, 14.008456], [1.735051, 7.421586, 14.569921], [6.969796, 8.96997, 15.461799], [6.969037, 6.634467, 16.262632], [1.750279, 8.173988, 16.939061], [5.210978, 5.87318, 17.753432], [6.978733, 5.923697, 0.852849], [1.766011, 7.477937, 1.378524], [1.761607, 5.097163, 2.469328], [6.971467, 5.890513, 4.105669], [6.972861, 3.564653, 3.54778], [5.256839, 4.256312, 12.899381], [6.994896, 5.863619, 11.80441], [1.741979, 7.439984, 11.209338], [1.732379, 5.062632, 10.350156], [6.981593, 6.652492, 9.555609], [6.954333, 4.315532, 8.806738], [1.754044, 5.871603, 8.051123], [6.968591, 7.440184, 7.259983], [6.966206, 5.105233, 6.487631], [1.752264, 6.647336, 5.753945], [1.75196, 4.352301, 4.938863], [4.437084, 7.073945, 12.897822]]}}, {"cell": "clean Σ9(221) tilt boundary", "dft_version": "0.2.0", "k_mesh": [5, 5, 2], "energy_eV": -561138.5082560682, "stress_GPa": [[1.4584, -0.0, 0.0], [-0.0, -0.1694, -0.0], [0.0, -0.0, -0.5328]], "total_site_moment_bohr_magnetons": 76.3, "start_made_by": "relaxation in the learned potential PET-OMat", "start_angstrom": {"symbols": ["Ni", "Ni", "Ni", "Ni", "Ni", "Ni", "Ni", "Ni", "Ni", "Ni", "Ni", "Ni", "Ni", "Ni", "Ni", "Ni", "Ni", "Ni", "Ni", "Ni", "Ni", "Ni", "Ni", "Ni", "Ni", "Ni", "Ni", "Ni", "Ni", "Ni", "Ni", "Ni", "Ni", "Ni", "Ni", "Ni", "Ni", "Ni", "Ni", "Ni", "Ni", "Ni", "Ni", "Ni", "Ni", "Ni", "Ni", "Ni", "Ni", "Ni", "Ni", "Ni", "Ni", "Ni", "Ni", "Ni", "Ni", "Ni", "Ni", "Ni", "Ni", "Ni", "Ni", "Ni", "Ni", "Ni", "Ni", "Ni", "Ni", "Ni", "Ni", "Ni", "Ni", "Ni", "Ni", "Ni", "Ni", "Ni", "Ni", "Ni", "Ni", "Ni", "Ni", "Ni", "Ni", "Ni", "Ni", "Ni", "Ni", "Ni", "Ni", "Ni", "Ni", "Ni", "Ni", "Ni"], "cell": [[7.378801, -0.0, -0.0], [0.0, 7.378801, -0.0], [0.0, 0.0, 19.057389]], "positions": [[3.07473, 4.954453, 14.376013], [4.304531, 1.265053, 15.427289], [3.07473, 3.251976, 15.909833], [4.304531, 5.379614, 16.408877], [3.07473, 7.372618, 17.054974], [4.304531, 2.057032, 17.678856], [3.07473, 4.133414, 18.191449], [4.304531, 6.157367, 18.790021], [0.61513, 0.814702, 0.331964], [1.84493, 2.904012, 0.885254], [0.61513, 4.940148, 1.484586], [1.84493, 6.964101, 2.083158], [0.61513, 1.661682, 2.595752], [1.84493, 3.724896, 3.219634], [0.61513, 5.717901, 3.86573], [1.84493, 0.466738, 4.364774], [1.84493, 6.941376, 13.893469], [3.07473, 1.690213, 13.394425], [1.84493, 3.683218, 12.748328], [3.07473, 5.746432, 12.124446], [1.84493, 0.444014, 11.611853], [3.07473, 2.467966, 11.013281], [1.84493, 4.504102, 10.413949], [3.07473, 6.593412, 9.860659], [1.84493, 1.250748, 9.261327], [3.07473, 3.2747, 8.662755], [1.84493, 5.351082, 8.150161], [3.07473, 0.035496, 7.526279], [1.84493, 2.0285, 6.880183], [3.07473, 4.156139, 6.381139], [1.84493, 6.143061, 5.898594], [3.07473, 2.453661, 4.847318], [5.534331, 4.954453, 14.376013], [6.764131, 1.265053, 15.427289], [5.534331, 3.251976, 15.909833], [6.764131, 5.379614, 16.408877], [5.534331, 7.372618, 17.054974], [6.764131, 2.057032, 17.678856], [5.534331, 4.133414, 18.191449], [6.764131, 6.157367, 18.790021], [3.07473, 0.814702, 0.331964], [4.304531, 2.904012, 0.885254], [3.07473, 4.940148, 1.484586], [4.304531, 6.964101, 2.083158], [3.07473, 1.661682, 2.595752], [4.304531, 3.724896, 3.219634], [3.07473, 5.717901, 3.86573], [4.304531, 0.466738, 4.364774], [4.304531, 6.941376, 13.893469], [5.534331, 1.690213, 13.394425], [4.304531, 3.683218, 12.748328], [5.534331, 5.746432, 12.124446], [4.304531, 0.444014, 11.611853], [5.534331, 2.467966, 11.013281], [4.304531, 4.504102, 10.413949], [5.534331, 6.593412, 9.860659], [4.304531, 1.250748, 9.261327], [5.534331, 3.2747, 8.662755], [4.304531, 5.351082, 8.150161], [5.534331, 0.035496, 7.526279], [4.304531, 2.0285, 6.880183], [5.534331, 4.156139, 6.381139], [4.304531, 6.143061, 5.898594], [5.534331, 2.453661, 4.847318], [0.61513, 4.954453, 14.376013], [1.84493, 1.265053, 15.427289], [0.61513, 3.251976, 15.909833], [1.84493, 5.379614, 16.408877], [0.61513, 7.372618, 17.054974], [1.84493, 2.057032, 17.678856], [0.61513, 4.133414, 18.191449], [1.84493, 6.157367, 18.790021], [5.534331, 0.814702, 0.331964], [6.764131, 2.904012, 0.885254], [5.534331, 4.940148, 1.484586], [6.764131, 6.964101, 2.083158], [5.534331, 1.661682, 2.595752], [6.764131, 3.724896, 3.219634], [5.534331, 5.717901, 3.86573], [6.764131, 0.466738, 4.364774], [6.764131, 6.941376, 13.893469], [0.61513, 1.690213, 13.394425], [6.764131, 3.683218, 12.748328], [0.61513, 5.746432, 12.124446], [6.764131, 0.444014, 11.611853], [0.61513, 2.467966, 11.013281], [6.764131, 4.504102, 10.413949], [0.61513, 6.593412, 9.860659], [6.764131, 1.250748, 9.261327], [0.61513, 3.2747, 8.662755], [6.764131, 5.351082, 8.150161], [0.61513, 0.035496, 7.526279], [6.764131, 2.0285, 6.880183], [0.61513, 4.156139, 6.381139], [6.764131, 6.143061, 5.898594], [0.61513, 2.453661, 4.847318]]}, "relaxed_by_dft_angstrom": {"symbols": ["Ni", "Ni", "Ni", "Ni", "Ni", "Ni", "Ni", "Ni", "Ni", "Ni", "Ni", "Ni", "Ni", "Ni", "Ni", "Ni", "Ni", "Ni", "Ni", "Ni", "Ni", "Ni", "Ni", "Ni", "Ni", "Ni", "Ni", "Ni", "Ni", "Ni", "Ni", "Ni", "Ni", "Ni", "Ni", "Ni", "Ni", "Ni", "Ni", "Ni", "Ni", "Ni", "Ni", "Ni", "Ni", "Ni", "Ni", "Ni", "Ni", "Ni", "Ni", "Ni", "Ni", "Ni", "Ni", "Ni", "Ni", "Ni", "Ni", "Ni", "Ni", "Ni", "Ni", "Ni", "Ni", "Ni", "Ni", "Ni", "Ni", "Ni", "Ni", "Ni", "Ni", "Ni", "Ni", "Ni", "Ni", "Ni", "Ni", "Ni", "Ni", "Ni", "Ni", "Ni", "Ni", "Ni", "Ni", "Ni", "Ni", "Ni", "Ni", "Ni", "Ni", "Ni", "Ni", "Ni"], "cell": [[7.378801, 0.0, 0.0], [0.0, 7.378801, 0.0], [0.0, 0.0, 19.057389]], "positions": [[3.07473, 4.957067, 14.374823], [4.304531, 1.267666, 15.428479], [3.07473, 3.258985, 15.918489], [4.304531, 5.375549, 16.419784], [3.07473, 7.376169, 17.06123], [4.304531, 2.056796, 17.678115], [3.07473, 4.130511, 18.196071], [4.304531, 6.160526, 18.795124], [0.61513, 0.817953, 0.330651], [1.84493, 2.90076, 0.886568], [0.61513, 4.936989, 1.479484], [1.84493, 6.967003, 2.078536], [0.61513, 1.661918, 2.596492], [1.84493, 3.721346, 3.213377], [0.61513, 5.721965, 3.854824], [1.84493, 0.459728, 4.356119], [1.84493, 6.948386, 13.884813], [3.07473, 1.686149, 13.383518], [1.84493, 3.686769, 12.742072], [3.07473, 5.746197, 12.125187], [1.84493, 0.441111, 11.607231], [3.07473, 2.471125, 11.008178], [1.84493, 4.507354, 10.415262], [3.07473, 6.590161, 9.859345], [1.84493, 1.247589, 9.266429], [3.07473, 3.277603, 8.667377], [1.84493, 5.351318, 8.149421], [3.07473, 0.031945, 7.532536], [1.84493, 2.032565, 6.891089], [3.07473, 4.149129, 6.389794], [1.84493, 6.140448, 5.899784], [3.07473, 2.451047, 4.846129], [5.534331, 4.957067, 14.374823], [6.764131, 1.267666, 15.428479], [5.534331, 3.258985, 15.918489], [6.764131, 5.375549, 16.419784], [5.534331, 7.376169, 17.06123], [6.764131, 2.056796, 17.678115], [5.534331, 4.130511, 18.196071], [6.764131, 6.160526, 18.795124], [3.07473, 0.817953, 0.330651], [4.304531, 2.90076, 0.886568], [3.07473, 4.936989, 1.479484], [4.304531, 6.967003, 2.078536], [3.07473, 1.661918, 2.596492], [4.304531, 3.721346, 3.213377], [3.07473, 5.721965, 3.854824], [4.304531, 0.459728, 4.356119], [4.304531, 6.948386, 13.884813], [5.534331, 1.686149, 13.383518], [4.304531, 3.686769, 12.742072], [5.534331, 5.746197, 12.125187], [4.304531, 0.441111, 11.607231], [5.534331, 2.471125, 11.008178], [4.304531, 4.507354, 10.415262], [5.534331, 6.590161, 9.859345], [4.304531, 1.247589, 9.266429], [5.534331, 3.277603, 8.667377], [4.304531, 5.351318, 8.149421], [5.534331, 0.031945, 7.532536], [4.304531, 2.032565, 6.891089], [5.534331, 4.149129, 6.389794], [4.304531, 6.140448, 5.899784], [5.534331, 2.451047, 4.846129], [0.61513, 4.957067, 14.374823], [1.84493, 1.267666, 15.428479], [0.61513, 3.258985, 15.918489], [1.84493, 5.375549, 16.419784], [0.61513, 7.376169, 17.06123], [1.84493, 2.056796, 17.678115], [0.61513, 4.130511, 18.196071], [1.84493, 6.160526, 18.795124], [5.534331, 0.817953, 0.330651], [6.764131, 2.90076, 0.886568], [5.534331, 4.936989, 1.479484], [6.764131, 6.967003, 2.078536], [5.534331, 1.661918, 2.596492], [6.764131, 3.721346, 3.213377], [5.534331, 5.721965, 3.854824], [6.764131, 0.459728, 4.356119], [6.764131, 6.948386, 13.884813], [0.61513, 1.686149, 13.383518], [6.764131, 3.686769, 12.742072], [0.61513, 5.746197, 12.125187], [6.764131, 0.441111, 11.607231], [0.61513, 2.471125, 11.008178], [6.764131, 4.507354, 10.415262], [0.61513, 6.590161, 9.859345], [6.764131, 1.247589, 9.266429], [0.61513, 3.277603, 8.667377], [6.764131, 5.351318, 8.149421], [0.61513, 0.031945, 7.532536], [6.764131, 2.032565, 6.891089], [0.61513, 4.149129, 6.389794], [6.764131, 6.140448, 5.899784], [0.61513, 2.451047, 4.846129]]}}, {"cell": "Σ9(221) tilt boundary with one F", "site": "in place of one Ni, 0.8 Å from site 1, with like sites only 2.46 Å apart, 3 neighbours at 1.95–1.99 Å and the next at 2.58", "energy_from_the_grain_eV": -1.044, "dft_version": "0.2.0", "k_mesh": [5, 5, 2], "energy_eV": -556100.9149548414, "stress_GPa": [[0.8263, -0.0, -0.0], [-0.0, -0.5003, 0.5312], [-0.0, 0.5312, -0.504]], "total_site_moment_bohr_magnetons": 76.06, "start_made_by": "relaxation in the learned potential PET-MAD", "start_angstrom": {"symbols": ["Ni", "Ni", "Ni", "Ni", "Ni", "Ni", "Ni", "Ni", "Ni", "Ni", "Ni", "Ni", "Ni", "Ni", "Ni", "Ni", "Ni", "Ni", "Ni", "Ni", "Ni", "Ni", "Ni", "Ni", "Ni", "Ni", "Ni", "Ni", "Ni", "Ni", "Ni", "Ni", "Ni", "Ni", "Ni", "Ni", "Ni", "Ni", "Ni", "Ni", "Ni", "Ni", "Ni", "Ni", "Ni", "Ni", "Ni", "Ni", "Ni", "Ni", "Ni", "Ni", "Ni", "Ni", "Ni", "Ni", "Ni", "Ni", "Ni", "Ni", "Ni", "Ni", "Ni", "F", "Ni", "Ni", "Ni", "Ni", "Ni", "Ni", "Ni", "Ni", "Ni", "Ni", "Ni", "Ni", "Ni", "Ni", "Ni", "Ni", "Ni", "Ni", "Ni", "Ni", "Ni", "Ni", "Ni", "Ni", "Ni", "Ni", "Ni", "Ni", "Ni", "Ni", "Ni", "Ni"], "cell": [[7.378801, 0.0, 0.0], [0.0, 7.378801, 0.0], [0.0, 0.0, 19.057389]], "positions": [[3.075829, 4.907401, 14.368754], [4.306103, 1.311796, 15.417984], [3.076354, 3.286109, 15.961848], [4.305831, 5.424576, 16.399667], [3.074611, 7.423466, 17.051727], [4.305256, 2.091966, 17.695019], [3.075674, 4.179306, 18.203229], [4.301916, 6.219877, 18.779784], [0.618131, 0.869762, 0.339542], [1.845874, 2.946191, 0.906226], [0.614024, 4.997243, 1.468438], [1.845874, 7.035188, 2.078432], [0.611766, 1.70731, 2.634586], [1.845874, 3.800644, 3.220021], [0.614959, 5.823915, 3.830467], [1.845874, 0.48753, 4.423274], [1.845874, 6.912441, 13.931787], [3.076028, 1.624765, 13.364232], [1.845874, 3.629843, 12.741695], [3.075885, 5.699225, 12.141825], [1.845874, 0.375613, 11.61387], [3.075494, 2.403358, 11.004887], [1.845874, 4.445637, 10.431696], [3.078697, 6.525046, 9.868228], [1.845874, 1.169223, 9.262906], [3.078164, 3.198941, 8.684102], [1.845874, 5.297852, 8.18031], [3.077246, -0.048424, 7.523517], [1.845874, 1.949565, 6.889796], [3.065111, 4.089958, 6.468685], [1.845874, 6.058375, 5.887895], [3.040046, 2.492595, 4.853987], [5.535275, 4.906744, 14.367346], [6.764446, 1.311796, 15.417984], [5.535275, 3.286136, 15.962647], [6.764719, 5.424576, 16.399667], [5.535275, 7.425728, 17.057024], [6.765294, 2.091966, 17.695019], [5.535275, 4.180743, 18.202645], [6.768634, 6.219877, 18.779784], [3.073618, 0.869762, 0.339542], [4.31024, 2.941791, 0.903511], [3.077725, 4.997243, 1.468438], [4.292394, 7.048957, 2.080109], [3.079983, 1.70731, 2.634586], [4.273344, 3.81681, 3.176714], [3.07679, 5.823915, 3.830467], [4.321469, 0.557966, 4.478153], [4.305824, 6.912689, 13.929318], [5.535275, 1.625926, 13.364522], [4.30538, 3.630675, 12.73848], [5.535275, 5.699256, 12.139418], [4.305808, 0.376853, 11.611586], [5.535275, 2.404421, 11.003169], [4.306281, 4.447236, 10.425621], [5.535275, 6.527586, 9.864281], [4.305709, 1.170008, 9.260008], [5.535275, 3.19038, 8.674923], [4.313578, 5.285987, 8.157943], [5.535275, -0.042846, 7.513501], [4.2964, 1.928415, 6.860805], [5.535275, 4.012122, 6.444244], [4.313579, 6.055461, 5.874632], [5.535275, 3.295604, 4.661704], [0.61592, 4.907401, 14.368754], [1.845874, 1.313522, 15.41763], [0.615395, 3.286109, 15.961848], [1.845874, 5.423075, 16.402085], [0.617138, 7.423466, 17.051727], [1.845874, 2.093139, 17.693256], [0.616075, 4.179306, 18.203229], [1.845874, 6.214274, 18.790409], [5.535275, 0.867319, 0.343987], [6.760309, 2.941791, 0.903511], [5.535275, 5.02071, 1.453505], [6.778156, 7.048957, 2.080109], [5.535275, 1.686654, 2.650844], [6.797206, 3.81681, 3.176714], [5.535275, 5.922864, 3.787952], [6.749081, 0.557966, 4.478153], [6.764726, 6.912689, 13.929318], [0.61572, 1.624765, 13.364232], [6.765169, 3.630675, 12.73848], [0.615864, 5.699225, 12.141825], [6.764742, 0.376853, 11.611586], [0.616255, 2.403358, 11.004887], [6.764269, 4.447236, 10.425621], [0.613051, 6.525046, 9.868228], [6.764841, 1.170008, 9.260008], [0.613585, 3.198941, 8.684102], [6.756972, 5.285987, 8.157943], [0.614502, -0.048424, 7.523517], [6.77415, 1.928415, 6.860805], [0.626638, 4.089958, 6.468685], [6.756971, 6.055461, 5.874632], [0.651702, 2.492595, 4.853987]]}, "relaxed_by_dft_angstrom": {"symbols": ["Ni", "Ni", "Ni", "Ni", "Ni", "Ni", "Ni", "Ni", "Ni", "Ni", "Ni", "Ni", "Ni", "Ni", "Ni", "Ni", "Ni", "Ni", "Ni", "Ni", "Ni", "Ni", "Ni", "Ni", "Ni", "Ni", "Ni", "Ni", "Ni", "Ni", "Ni", "Ni", "Ni", "Ni", "Ni", "Ni", "Ni", "Ni", "Ni", "Ni", "Ni", "Ni", "Ni", "Ni", "Ni", "Ni", "Ni", "Ni", "Ni", "Ni", "Ni", "Ni", "Ni", "Ni", "Ni", "Ni", "Ni", "Ni", "Ni", "Ni", "Ni", "Ni", "Ni", "F", "Ni", "Ni", "Ni", "Ni", "Ni", "Ni", "Ni", "Ni", "Ni", "Ni", "Ni", "Ni", "Ni", "Ni", "Ni", "Ni", "Ni", "Ni", "Ni", "Ni", "Ni", "Ni", "Ni", "Ni", "Ni", "Ni", "Ni", "Ni", "Ni", "Ni", "Ni", "Ni"], "cell": [[7.378801, 0.0, 0.0], [0.0, 7.378801, 0.0], [0.0, 0.0, 19.057389]], "positions": [[3.075746, 4.928909, 14.375548], [4.304856, 1.29199, 15.424863], [3.075997, 3.279472, 15.944646], [4.306645, 5.412184, 16.412295], [3.076381, 7.413558, 17.060636], [4.305752, 2.090645, 17.687347], [3.074772, 4.169217, 18.206891], [4.300768, 6.203985, 18.791765], [0.618621, 0.861282, 0.337002], [1.845874, 2.933585, 0.904576], [0.611937, 4.979301, 1.483269], [1.845874, 7.019084, 2.072961], [0.610183, 1.695068, 2.626922], [1.845874, 3.790705, 3.221943], [0.617065, 5.80077, 3.838657], [1.845874, 0.473582, 4.393058], [1.845874, 6.922585, 13.91101], [3.076218, 1.639654, 13.373762], [1.845874, 3.643113, 12.750146], [3.075605, 5.704381, 12.135029], [1.845874, 0.389927, 11.613353], [3.075509, 2.419053, 11.012034], [1.845874, 4.453733, 10.426903], [3.078702, 6.535677, 9.867697], [1.845874, 1.186978, 9.270886], [3.080925, 3.215435, 8.676675], [1.845874, 5.302351, 8.173991], [3.073802, -0.032855, 7.534086], [1.845874, 1.967456, 6.897361], [3.067411, 4.103318, 6.440991], [1.845874, 6.081592, 5.896912], [3.025779, 2.46739, 4.863028], [5.535275, 4.929472, 14.373458], [6.765694, 1.29199, 15.424863], [5.535275, 3.278156, 15.939717], [6.763904, 5.412184, 16.412295], [5.535275, 7.416265, 17.069809], [6.764798, 2.090645, 17.687347], [5.535275, 4.169494, 18.203438], [6.769781, 6.203985, 18.791765], [3.073127, 0.861282, 0.337002], [4.305492, 2.937222, 0.900613], [3.079811, 4.979301, 1.483269], [4.298163, 7.028364, 2.083421], [3.081566, 1.695068, 2.626922], [4.266422, 3.796371, 3.196145], [3.074684, 5.80077, 3.838657], [4.311226, 0.532899, 4.442642], [4.305709, 6.922691, 13.907304], [5.535275, 1.640803, 13.373264], [4.305288, 3.644681, 12.749254], [5.535275, 5.705315, 12.131148], [4.305734, 0.390556, 11.611717], [5.535275, 2.419419, 11.014781], [4.308436, 4.454445, 10.421467], [5.535275, 6.536719, 9.859741], [4.306836, 1.185436, 9.268154], [5.535275, 3.199586, 8.672941], [4.309656, 5.295256, 8.152875], [5.535275, -0.02287, 7.514951], [4.297328, 1.948985, 6.875077], [5.535275, 4.046676, 6.4351], [4.312305, 6.083325, 5.886617], [5.535275, 3.277104, 4.638328], [0.616003, 4.928909, 14.375548], [1.845874, 1.295904, 15.424538], [0.615751, 3.279472, 15.944646], [1.845874, 5.409732, 16.413514], [0.615368, 7.413558, 17.060636], [1.845874, 2.09117, 17.687172], [0.616977, 4.169217, 18.206891], [1.845874, 6.203265, 18.787959], [5.535275, 0.863323, 0.341212], [6.765058, 2.937222, 0.900613], [5.535275, 4.99379, 1.467383], [6.772386, 7.028364, 2.083421], [5.535275, 1.667332, 2.621516], [6.804128, 3.796371, 3.196145], [5.535275, 5.880859, 3.797851], [6.759324, 0.532899, 4.442642], [6.764841, 6.922691, 13.907304], [0.61553, 1.639654, 13.373762], [6.765262, 3.644681, 12.749254], [0.616143, 5.704381, 12.135029], [6.764816, 0.390556, 11.611717], [0.61624, 2.419053, 11.012034], [6.762114, 4.454445, 10.421467], [0.613046, 6.535677, 9.867697], [6.763714, 1.185436, 9.268154], [0.610824, 3.215435, 8.676675], [6.760893, 5.295256, 8.152875], [0.617947, -0.032855, 7.534086], [6.773222, 1.948985, 6.875077], [0.624338, 4.103318, 6.440991], [6.758245, 6.083325, 5.886617], [0.66597, 2.46739, 4.863028]]}}, {"cell": "Σ9(221) tilt boundary with one F", "site": "in place of one Ni, 0.7 Å from site 2, with like sites only 2.46 Å apart, 3 neighbours at 2.01–2.04 Å and the next at 2.43", "energy_from_the_grain_eV": -1.029, "dft_version": "0.2.0", "k_mesh": [5, 5, 2], "energy_eV": -556100.8992782696, "stress_GPa": [[1.1003, -0.0, -0.0], [-0.0, -0.2916, -0.5792], [-0.0, -0.5792, -0.753]], "total_site_moment_bohr_magnetons": 76.19, "start_made_by": "relaxation in the learned potential PET-MAD", "start_angstrom": {"symbols": ["Ni", "Ni", "Ni", "Ni", "Ni", "Ni", "Ni", "Ni", "Ni", "Ni", "Ni", "Ni", "Ni", "Ni", "Ni", "Ni", "Ni", "Ni", "Ni", "Ni", "Ni", "Ni", "Ni", "Ni", "Ni", "Ni", "Ni", "Ni", "Ni", "Ni", "Ni", "Ni", "Ni", "Ni", "Ni", "Ni", "Ni", "Ni", "Ni", "Ni", "Ni", "Ni", "Ni", "Ni", "Ni", "Ni", "Ni", "Ni", "Ni", "Ni", "Ni", "Ni", "Ni", "Ni", "Ni", "Ni", "Ni", "Ni", "Ni", "Ni", "Ni", "Ni", "Ni", "Ni", "Ni", "Ni", "F", "Ni", "Ni", "Ni", "Ni", "Ni", "Ni", "Ni", "Ni", "Ni", "Ni", "Ni", "Ni", "Ni", "Ni", "Ni", "Ni", "Ni", "Ni", "Ni", "Ni", "Ni", "Ni", "Ni", "Ni", "Ni", "Ni", "Ni", "Ni", "Ni"], "cell": [[7.378801, 0.0, 0.0], [0.0, 7.378801, 0.0], [0.0, 0.0, 19.057389]], "positions": [[3.084406, 4.883529, 14.37164], [4.305475, 1.378893, 15.39937], [3.112502, 3.350519, 16.038682], [4.305475, 5.484316, 16.401821], [3.074997, 7.480934, 17.046548], [4.305475, 2.111527, 17.721602], [3.069384, 4.220761, 18.225157], [4.305475, 6.253773, 18.786408], [0.616074, 0.887014, 0.34625], [1.840842, 2.975946, 0.899388], [0.616074, 5.015974, 1.468166], [1.844214, 7.040695, 2.090356], [0.616074, 1.717262, 2.616717], [1.84566, 3.789672, 3.209216], [0.616074, 5.792646, 3.832458], [1.845107, 0.503403, 4.418036], [1.836364, 6.881141, 14.021694], [3.070903, 1.58848, 13.340731], [1.852683, 3.612248, 12.707726], [3.077064, 5.695545, 12.161395], [1.854546, 0.345899, 11.609283], [3.075715, 2.394413, 10.990517], [1.843535, 4.456915, 10.43467], [3.077119, 6.531092, 9.8713], [1.846131, 1.175573, 9.251288], [3.074815, 3.217404, 8.677799], [1.845164, 5.310093, 8.173215], [3.076367, -0.024526, 7.519723], [1.845304, 1.974396, 6.868069], [3.074793, 4.116032, 6.446239], [1.844648, 6.083425, 5.888374], [3.074804, 2.513764, 4.841155], [5.526543, 4.883529, 14.37164], [6.746166, 1.403123, 15.429991], [5.498448, 3.350519, 16.038682], [6.751632, 5.503811, 16.411123], [5.535952, 7.480934, 17.046548], [6.768736, 2.135206, 17.718546], [5.541565, 4.220761, 18.225157], [6.767692, 6.244906, 18.785397], [3.074225, 0.88563, 0.354481], [4.305475, 2.96899, 0.913096], [3.076109, 5.018714, 1.478399], [4.305475, 7.0452, 2.090077], [3.074074, 1.717521, 2.62275], [4.305475, 3.790946, 3.215298], [3.076, 5.797198, 3.834433], [4.305475, 0.504348, 4.420937], [4.305475, 6.91258, 13.961192], [5.540046, 1.58848, 13.340731], [4.305475, 3.606157, 12.736146], [5.533886, 5.695545, 12.161395], [4.305475, 0.361961, 11.607839], [5.535234, 2.394413, 10.990517], [4.305475, 4.451163, 10.433271], [5.533831, 6.531092, 9.8713], [4.305475, 1.180494, 9.252736], [5.536134, 3.217404, 8.677799], [4.305475, 5.308486, 8.169916], [5.534583, -0.024526, 7.519723], [4.305475, 1.976411, 6.868603], [5.536157, 4.116032, 6.446239], [4.305475, 6.082422, 5.888177], [5.536146, 2.513764, 4.841155], [0.616074, 4.789172, 14.476417], [1.864783, 1.403123, 15.429991], [0.616074, 3.052488, 15.345646], [1.859317, 5.503811, 16.411123], [0.616074, 7.487951, 17.053431], [1.842214, 2.135206, 17.718546], [0.616074, 4.21084, 18.15064], [1.843257, 6.244906, 18.785397], [5.536725, 0.88563, 0.354481], [6.770108, 2.975946, 0.899388], [5.534841, 5.018714, 1.478399], [6.766736, 7.040695, 2.090356], [5.536876, 1.717521, 2.62275], [6.76529, 3.789672, 3.209216], [5.53495, 5.797198, 3.834433], [6.765843, 0.503403, 4.418036], [6.774586, 6.881141, 14.021694], [0.616074, 1.525508, 13.278414], [6.758267, 3.612248, 12.707726], [0.616074, 5.685741, 12.211438], [6.756403, 0.345899, 11.609283], [0.616074, 2.390314, 10.981372], [6.767415, 4.456915, 10.43467], [0.616074, 6.52543, 9.886715], [6.764819, 1.175573, 9.251288], [0.616074, 3.216219, 8.678555], [6.765786, 5.310093, 8.173215], [0.616074, -0.026566, 7.52434], [6.765645, 1.974396, 6.868069], [0.616074, 4.114917, 6.447407], [6.766302, 6.083425, 5.888374], [0.616074, 2.514033, 4.838663]]}, "relaxed_by_dft_angstrom": {"symbols": ["Ni", "Ni", "Ni", "Ni", "Ni", "Ni", "Ni", "Ni", "Ni", "Ni", "Ni", "Ni", "Ni", "Ni", "Ni", "Ni", "Ni", "Ni", "Ni", "Ni", "Ni", "Ni", "Ni", "Ni", "Ni", "Ni", "Ni", "Ni", "Ni", "Ni", "Ni", "Ni", "Ni", "Ni", "Ni", "Ni", "Ni", "Ni", "Ni", "Ni", "Ni", "Ni", "Ni", "Ni", "Ni", "Ni", "Ni", "Ni", "Ni", "Ni", "Ni", "Ni", "Ni", "Ni", "Ni", "Ni", "Ni", "Ni", "Ni", "Ni", "Ni", "Ni", "Ni", "Ni", "Ni", "Ni", "F", "Ni", "Ni", "Ni", "Ni", "Ni", "Ni", "Ni", "Ni", "Ni", "Ni", "Ni", "Ni", "Ni", "Ni", "Ni", "Ni", "Ni", "Ni", "Ni", "Ni", "Ni", "Ni", "Ni", "Ni", "Ni", "Ni", "Ni", "Ni", "Ni"], "cell": [[7.378801, 0.0, 0.0], [0.0, 7.378801, 0.0], [0.0, 0.0, 19.057389]], "positions": [[3.083187, 4.913722, 14.378538], [4.305475, 1.330257, 15.419409], [3.11676, 3.335878, 16.008467], [4.305475, 5.463734, 16.416118], [3.069742, 7.458042, 17.063086], [4.305475, 2.10354, 17.708951], [3.064784, 4.204974, 18.21685], [4.305475, 6.226265, 18.801949], [0.616074, 0.878958, 0.348357], [1.839853, 2.970633, 0.89992], [0.616074, 5.003192, 1.48662], [1.845337, 7.028373, 2.092883], [0.616074, 1.714459, 2.610613], [1.846021, 3.775264, 3.227419], [0.616074, 5.777654, 3.842552], [1.845695, 0.494482, 4.391668], [1.843902, 6.889131, 13.992792], [3.074398, 1.61017, 13.350267], [1.860481, 3.632804, 12.714959], [3.074229, 5.700346, 12.150106], [1.851872, 0.370409, 11.610974], [3.077942, 2.417162, 11.001505], [1.844253, 4.468019, 10.425686], [3.07464, 6.541511, 9.868021], [1.846822, 1.196717, 9.263843], [3.075126, 3.234501, 8.675769], [1.844916, 5.31664, 8.162374], [3.076531, -0.00852, 7.53436], [1.845546, 1.991311, 6.882859], [3.074977, 4.129827, 6.41944], [1.845024, 6.11327, 5.897312], [3.075222, 2.48746, 4.849628], [5.527763, 4.913722, 14.378538], [6.738887, 1.367729, 15.446263], [5.494189, 3.335878, 16.008467], [6.75128, 5.491554, 16.411534], [5.541208, 7.458042, 17.063086], [6.763169, 2.127495, 17.720738], [5.546166, 4.204974, 18.21685], [6.766049, 6.224698, 18.797871], [3.075215, 0.875738, 0.350461], [4.305475, 2.965873, 0.905258], [3.073967, 5.001834, 1.492625], [4.305475, 7.031315, 2.08598], [3.075106, 1.714169, 2.613428], [4.305475, 3.775371, 3.227666], [3.07649, 5.779437, 3.848227], [4.305475, 0.493751, 4.391444], [4.305475, 6.92184, 13.92025], [5.536551, 1.61017, 13.350267], [4.305475, 3.622494, 12.754698], [5.536721, 5.700346, 12.150106], [4.305475, 0.378749, 11.602928], [5.533008, 2.417162, 11.001505], [4.305475, 4.46497, 10.430613], [5.53631, 6.541511, 9.868021], [4.305475, 1.199264, 9.263013], [5.535824, 3.234501, 8.675769], [4.305475, 5.314011, 8.160329], [5.534419, -0.00852, 7.53436], [4.305475, 1.994072, 6.882905], [5.535972, 4.129827, 6.41944], [4.305475, 6.111723, 5.897785], [5.535728, 2.48746, 4.849628], [0.616074, 4.804746, 14.461634], [1.872062, 1.367729, 15.446263], [0.616074, 2.96063, 15.259361], [1.85967, 5.491554, 16.411534], [0.616074, 7.468489, 17.084313], [1.847781, 2.127495, 17.720738], [0.616074, 4.203284, 18.158361], [1.8449, 6.224698, 18.797871], [5.535734, 0.875738, 0.350461], [6.771096, 2.970633, 0.89992], [5.536983, 5.001834, 1.492625], [6.765612, 7.028373, 2.092883], [5.535843, 1.714169, 2.613428], [6.764929, 3.775264, 3.227419], [5.53446, 5.779437, 3.848227], [6.765254, 0.494482, 4.391668], [6.767047, 6.889131, 13.992792], [0.616074, 1.556978, 13.280578], [6.750468, 3.632804, 12.714959], [0.616074, 5.692352, 12.194252], [6.759077, 0.370409, 11.610974], [0.616074, 2.418807, 10.994801], [6.766697, 4.468019, 10.425686], [0.616074, 6.538441, 9.88488], [6.764128, 1.196717, 9.263843], [0.616074, 3.233121, 8.674629], [6.766034, 5.31664, 8.162374], [0.616074, -0.011082, 7.540042], [6.765404, 1.991311, 6.882859], [0.616074, 4.129553, 6.418541], [6.765925, 6.11327, 5.897312], [0.616074, 2.487164, 4.84918]]}}, {"cell": "Σ9(221) tilt boundary with one F", "site": "interstitial, with like sites only 1.79 Å apart, 7 neighbours at 1.98–2.40 Å and the next at 2.65", "energy_from_the_grain_eV": -0.781, "dft_version": "0.2.0", "k_mesh": [5, 5, 2], "energy_eV": -561945.8634709076, "stress_GPa": [[-0.2058, 0.0189, -0.1501], [0.0189, -2.1887, -0.0258], [-0.1501, -0.0258, -3.08]], "total_site_moment_bohr_magnetons": 76.5, "start_made_by": "relaxation in the learned potential PET-MAD", "start_angstrom": {"symbols": ["Ni", "Ni", "Ni", "Ni", "Ni", "Ni", "Ni", "Ni", "Ni", "Ni", "Ni", "Ni", "Ni", "Ni", "Ni", "Ni", "Ni", "Ni", "Ni", "Ni", "Ni", "Ni", "Ni", "Ni", "Ni", "Ni", "Ni", "Ni", "Ni", "Ni", "Ni", "Ni", "Ni", "Ni", "Ni", "Ni", "Ni", "Ni", "Ni", "Ni", "Ni", "Ni", "Ni", "Ni", "Ni", "Ni", "Ni", "Ni", "Ni", "Ni", "Ni", "Ni", "Ni", "Ni", "Ni", "Ni", "Ni", "Ni", "Ni", "Ni", "Ni", "Ni", "Ni", "Ni", "Ni", "Ni", "Ni", "Ni", "Ni", "Ni", "Ni", "Ni", "Ni", "Ni", "Ni", "Ni", "Ni", "Ni", "Ni", "Ni", "Ni", "Ni", "Ni", "Ni", "Ni", "Ni", "Ni", "Ni", "Ni", "Ni", "Ni", "Ni", "Ni", "Ni", "Ni", "Ni", "F"], "cell": [[7.378801, 0.0, 0.0], [0.0, 7.378801, 0.0], [0.0, 0.0, 19.057389]], "positions": [[3.07233, 4.954746, 14.377779], [4.297663, 1.29459, 15.413376], [3.061694, 3.271172, 15.908363], [4.29633, 5.396174, 16.397178], [3.062095, 7.395683, 17.022616], [4.289046, 2.071301, 17.651458], [3.058239, 4.144469, 18.161364], [4.289537, 6.181091, 18.740708], [0.592222, 0.843901, 0.301572], [1.826282, 2.908114, 0.857336], [0.59329, 4.960954, 1.450541], [1.801274, 7.011862, 2.012453], [0.584672, 1.678758, 2.588128], [1.795454, 3.713228, 3.139013], [0.596376, 5.731319, 3.844576], [1.790144, 0.472295, 4.355223], [1.843633, 6.943733, 13.920017], [3.071754, 1.672659, 13.392234], [1.844512, 3.674714, 12.766797], [3.074849, 5.739405, 12.156827], [1.845955, 0.42526, 11.63734], [3.077559, 2.449665, 11.049375], [1.843236, 4.496031, 10.460485], [3.082336, 6.574224, 9.905885], [1.845981, 1.22106, 9.304732], [3.072974, 3.238708, 8.765558], [1.848156, 5.352792, 8.207063], [3.08299, 0.007098, 7.589832], [1.843271, 1.984282, 6.922606], [3.079118, 4.068731, 6.640714], [1.86885, 6.149388, 5.915599], [3.016029, 2.387123, 4.860189], [5.536974, 4.954948, 14.376273], [6.757032, 1.300746, 15.419517], [5.520333, 3.274518, 15.911845], [6.756058, 5.396987, 16.40596], [5.525022, 7.396764, 17.027259], [6.74732, 2.08069, 17.662595], [5.520608, 4.147313, 18.16969], [6.751065, 6.183198, 18.762087], [3.055563, 0.833837, 0.283066], [4.289418, 2.897284, 0.837388], [3.047222, 4.956443, 1.400732], [4.293684, 6.993834, 1.996442], [3.039451, 1.645515, 2.570743], [4.290957, 3.657901, 3.042286], [2.980334, 5.858471, 3.675892], [4.282641, 0.460298, 4.316326], [4.304703, 6.940778, 13.91849], [5.533387, 1.674893, 13.386135], [4.305355, 3.673773, 12.769758], [5.537277, 5.740017, 12.152988], [4.307751, 0.423677, 11.640046], [5.537608, 2.454392, 11.035742], [4.309164, 4.494277, 10.465772], [5.546362, 6.577026, 9.901261], [4.312703, 1.219526, 9.311371], [5.535829, 3.246229, 8.725059], [4.335403, 5.34659, 8.213345], [5.566973, 0.019543, 7.58226], [4.323426, 1.982959, 6.919757], [5.629812, 4.09268, 6.521123], [4.375089, 6.21956, 5.967055], [5.543928, 2.417874, 4.859131], [0.612287, 4.954177, 14.376726], [1.831826, 1.298676, 15.418864], [0.602104, 3.278422, 15.920469], [1.834323, 5.397108, 16.401971], [0.601876, 7.399305, 17.035039], [1.827943, 2.075177, 17.660008], [0.599518, 4.149299, 18.182722], [1.824428, 6.183992, 18.751363], [5.521756, 0.836022, 0.289174], [6.745012, 2.917453, 0.873171], [5.522509, 4.964038, 1.422414], [6.756631, 6.999987, 2.036634], [5.526094, 1.649226, 2.577305], [6.730742, 3.738056, 3.19535], [5.566988, 5.822361, 3.749156], [6.750506, 0.461959, 4.36802], [6.763982, 6.946463, 13.917452], [0.612742, 1.675466, 13.384333], [6.764841, 3.675941, 12.759321], [0.614354, 5.741363, 12.151481], [6.767212, 0.429083, 11.633515], [0.619248, 2.458358, 11.031267], [6.767734, 4.493313, 10.446399], [0.61919, 6.577528, 9.895574], [6.775748, 1.229013, 9.296363], [0.622138, 3.260267, 8.695019], [6.787056, 5.344101, 8.190504], [0.627052, 0.00566, 7.563619], [6.789109, 1.995503, 6.914642], [0.662309, 4.139762, 6.429595], [6.784725, 6.10563, 5.899379], [0.590572, 2.481628, 4.847711], [3.865609, 4.479208, 4.861153]]}, "relaxed_by_dft_angstrom": {"symbols": ["Ni", "Ni", "Ni", "Ni", "Ni", "Ni", "Ni", "Ni", "Ni", "Ni", "Ni", "Ni", "Ni", "Ni", "Ni", "Ni", "Ni", "Ni", "Ni", "Ni", "Ni", "Ni", "Ni", "Ni", "Ni", "Ni", "Ni", "Ni", "Ni", "Ni", "Ni", "Ni", "Ni", "Ni", "Ni", "Ni", "Ni", "Ni", "Ni", "Ni", "Ni", "Ni", "Ni", "Ni", "Ni", "Ni", "Ni", "Ni", "Ni", "Ni", "Ni", "Ni", "Ni", "Ni", "Ni", "Ni", "Ni", "Ni", "Ni", "Ni", "Ni", "Ni", "Ni", "Ni", "Ni", "Ni", "Ni", "Ni", "Ni", "Ni", "Ni", "Ni", "Ni", "Ni", "Ni", "Ni", "Ni", "Ni", "Ni", "Ni", "Ni", "Ni", "Ni", "Ni", "Ni", "Ni", "Ni", "Ni", "Ni", "Ni", "Ni", "Ni", "Ni", "Ni", "Ni", "Ni", "F"], "cell": [[7.378801, 0.0, 0.0], [0.0, 7.378801, 0.0], [0.0, 0.0, 19.057389]], "positions": [[3.073065, 4.975699, 14.384595], [4.291335, 1.266625, 15.420696], [3.058009, 3.255883, 15.890058], [4.292897, 5.369868, 16.413389], [3.057634, 7.369197, 17.035404], [4.285942, 2.04928, 17.642818], [3.056357, 4.119611, 18.166057], [4.285697, 6.152193, 18.759127], [0.589068, 0.824632, 0.28983], [1.825113, 2.889958, 0.854775], [0.592538, 4.923593, 1.461925], [1.809495, 6.972702, 2.019627], [0.588302, 1.655763, 2.568996], [1.796457, 3.683272, 3.159981], [0.59016, 5.7023, 3.855401], [1.794196, 0.453257, 4.321059], [1.846846, 6.955259, 13.899589], [3.072229, 1.695355, 13.402552], [1.846188, 3.695735, 12.77119], [3.078479, 5.753849, 12.147931], [1.849034, 0.449364, 11.636297], [3.078929, 2.47544, 11.0534], [1.851515, 4.510761, 10.450831], [3.084258, 6.596707, 9.899762], [1.850185, 1.252568, 9.309472], [3.077465, 3.268543, 8.737103], [1.847754, 5.36555, 8.196947], [3.073861, 0.042464, 7.592028], [1.84258, 2.031359, 6.929826], [3.069421, 4.119064, 6.573965], [1.863664, 6.171531, 5.920877], [3.017777, 2.353503, 4.875446], [5.534792, 4.975714, 14.385329], [6.751636, 1.272773, 15.4251], [5.51642, 3.257542, 15.89348], [6.753235, 5.369647, 16.418122], [5.519737, 7.371064, 17.03641], [6.741507, 2.062713, 17.652155], [5.516224, 4.121917, 18.17063], [6.747571, 6.151654, 18.770097], [3.049777, 0.812489, 0.284815], [4.286803, 2.880483, 0.836042], [3.052156, 4.925394, 1.430203], [4.289576, 6.963388, 2.009515], [3.038414, 1.626887, 2.556867], [4.292756, 3.601079, 3.075038], [2.960879, 5.839359, 3.710166], [4.28886, 0.456503, 4.298192], [4.307363, 6.953591, 13.896732], [5.532217, 1.695016, 13.3992], [4.306901, 3.694547, 12.773608], [5.540407, 5.754037, 12.148429], [4.3098, 0.447451, 11.635689], [5.543018, 2.476512, 11.044413], [4.312522, 4.509358, 10.46002], [5.550034, 6.598809, 9.901065], [4.31532, 1.250756, 9.315066], [5.542375, 3.273319, 8.723796], [4.326685, 5.36521, 8.211565], [5.56128, 0.048692, 7.593667], [4.312517, 2.029857, 6.927314], [5.60574, 4.119198, 6.517779], [4.361747, 6.280757, 5.983914], [5.555037, 2.393235, 4.870531], [0.613613, 4.975018, 14.384281], [1.828762, 1.271191, 15.424707], [0.597926, 3.259789, 15.898541], [1.831986, 5.368667, 16.415897], [0.598453, 7.37298, 17.041665], [1.826763, 2.057915, 17.651789], [0.596598, 4.12268, 18.179098], [1.81935, 6.153996, 18.766265], [5.518404, 0.814766, 0.287077], [6.743685, 2.894965, 0.865538], [5.515188, 4.927434, 1.444653], [6.752511, 6.967015, 2.024658], [5.526996, 1.630769, 2.561145], [6.743712, 3.703635, 3.203216], [5.590033, 5.805894, 3.763193], [6.754772, 0.442303, 4.327819], [6.767506, 6.955797, 13.900382], [0.612493, 1.696729, 13.397078], [6.765233, 3.695533, 12.769187], [0.619236, 5.75553, 12.145969], [6.771557, 0.450901, 11.635276], [0.623103, 2.482423, 11.040344], [6.773197, 4.511647, 10.449031], [0.626014, 6.596828, 9.89293], [6.779671, 1.255985, 9.306023], [0.621517, 3.285868, 8.691949], [6.78384, 5.364149, 8.191202], [0.629685, 0.038788, 7.570738], [6.771992, 2.033194, 6.922324], [0.637548, 4.162909, 6.400017], [6.770501, 6.14643, 5.914914], [0.597415, 2.448387, 4.853329], [3.96545, 4.510669, 4.803905]]}}, {"cell": "clean Σ5(100) twist boundary", "dft_version": "0.2.0", "k_mesh": [4, 4, 2], "energy_eV": -584519.1276178955, "stress_GPa": [[1.8382, 0.0, -0.0], [0.0, 1.8382, -0.0], [-0.0, -0.0, 0.2944]], "total_site_moment_bohr_magnetons": 81.76, "start_made_by": "relaxation in the learned potential PET-OMat", "start_angstrom": {"symbols": ["Ni", "Ni", "Ni", "Ni", "Ni", "Ni", "Ni", "Ni", "Ni", "Ni", "Ni", "Ni", "Ni", "Ni", "Ni", "Ni", "Ni", "Ni", "Ni", "Ni", "Ni", "Ni", "Ni", "Ni", "Ni", "Ni", "Ni", "Ni", "Ni", "Ni", "Ni", "Ni", "Ni", "Ni", "Ni", "Ni", "Ni", "Ni", "Ni", "Ni", "Ni", "Ni", "Ni", "Ni", "Ni", "Ni", "Ni", "Ni", "Ni", "Ni", "Ni", "Ni", "Ni", "Ni", "Ni", "Ni", "Ni", "Ni", "Ni", "Ni", "Ni", "Ni", "Ni", "Ni", "Ni", "Ni", "Ni", "Ni", "Ni", "Ni", "Ni", "Ni", "Ni", "Ni", "Ni", "Ni", "Ni", "Ni", "Ni", "Ni", "Ni", "Ni", "Ni", "Ni", "Ni", "Ni", "Ni", "Ni", "Ni", "Ni", "Ni", "Ni", "Ni", "Ni", "Ni", "Ni", "Ni", "Ni", "Ni", "Ni"], "cell": [[7.378801, -2.4596, 0.0], [2.4596, 7.378801, 0.0], [0.0, 0.0, 17.910358]], "positions": [[7.440753, 2.481685, 14.490384], [2.401467, 2.464454, 14.490384], [2.470125, 4.872627, 14.490384], [4.92111, 2.47307, 14.270208], [7.372094, 0.073512, 14.490384], [8.627154, 3.716359, 16.165516], [3.704799, 3.686226, 16.165516], [6.13742, 1.259913, 16.165516], [1.215066, 1.22978, 16.165516], [8.61051, 1.243269, 16.227133], [7.38071, -2.446131, 0.010575], [7.368825, 0.003515, 0.010575], [7.370756, 2.484954, 0.010575], [2.471463, 2.461185, 0.010575], [2.473394, 4.942624, 0.010575], [1.215066, 1.22978, 1.765991], [8.61051, 1.243269, 1.704374], [8.627154, 3.716359, 1.765991], [3.704799, 3.686226, 1.765991], [6.13742, 1.259913, 1.765991], [2.401467, 2.464454, 3.441123], [2.470125, 4.872627, 3.441123], [7.38071, -2.446131, 3.661299], [7.372094, 0.073512, 3.441123], [7.440753, 2.481685, 3.441123], [2.750388, 5.713415, 12.396301], [7.091832, -0.767276, 12.396301], [6.599965, 2.761948, 12.396301], [8.61051, 1.243269, 12.616478], [3.242254, 2.184191, 12.396301], [6.909568, 1.00253, 10.72117], [1.472448, 2.001927, 10.72117], [8.369771, 2.944212, 10.72117], [2.932652, 3.943609, 10.72117], [7.38071, -2.446131, 10.659552], [8.61051, 1.243269, 8.965753], [3.184296, 2.223574, 8.965753], [2.711005, 5.655456, 8.965753], [7.131214, -0.709317, 8.965753], [6.657924, 2.722565, 8.965753], [2.932652, 3.943609, 7.210337], [4.92111, 2.47307, 7.271954], [6.909568, 1.00253, 7.210337], [1.472448, 2.001927, 7.210337], [8.369771, 2.944212, 7.210337], [7.091832, -0.767276, 5.535205], [6.599965, 2.761948, 5.535205], [8.61051, 1.243269, 5.315029], [3.242254, 2.184191, 5.535205], [2.750388, 5.713415, 5.535205], [2.521552, 0.022085, 14.490384], [7.320667, 4.924054, 14.490384], [4.929725, -0.046574, 14.490384], [7.38071, -2.446131, 14.270208], [4.912494, 4.992713, 14.490384], [3.707953, 1.256759, 16.165516], [6.164399, -1.232974, 16.165516], [3.67782, 6.179113, 16.165516], [6.134266, 3.68938, 16.165516], [3.69131, -1.216331, 16.227133], [4.92111, 2.47307, 0.010575], [4.909225, 4.922716, 0.010575], [2.451556, 0.025354, 0.010575], [7.390664, 4.920785, 0.010575], [4.932995, 0.023423, 0.010575], [6.134266, 3.68938, 1.765991], [3.69131, -1.216331, 1.704374], [3.707953, 1.256759, 1.765991], [6.164399, -1.232974, 1.765991], [3.67782, 6.179113, 1.765991], [7.320667, 4.924054, 3.441123], [4.929725, -0.046574, 3.441123], [4.92111, 2.47307, 3.661299], [4.912494, 4.992713, 3.441123], [2.521552, 0.022085, 3.441123], [5.209988, 0.794214, 12.396301], [4.632232, 4.151925, 12.396301], [1.680764, 0.302347, 12.396301], [3.69131, -1.216331, 12.616478], [8.161455, 4.643792, 12.396301], [4.449968, 5.921731, 10.72117], [6.391649, 4.461528, 10.72117], [3.450571, 0.484611, 10.72117], [5.392252, -0.975592, 10.72117], [4.92111, 2.47307, 10.659552], [3.69131, -1.216331, 8.965753], [8.103496, 4.683174, 8.965753], [5.170605, 0.736255, 8.965753], [4.671614, 4.209884, 8.965753], [1.738723, 0.262965, 8.965753], [5.392252, -0.975592, 7.210337], [7.38071, -2.446131, 7.271954], [4.449968, 5.921731, 7.210337], [6.391649, 4.461528, 7.210337], [3.450571, 0.484611, 7.210337], [4.632232, 4.151925, 5.535205], [1.680764, 0.302347, 5.535205], [3.69131, -1.216331, 5.315029], [8.161455, 4.643792, 5.535205], [5.209988, 0.794214, 5.535205]]}, "relaxed_by_dft_angstrom": {"symbols": ["Ni", "Ni", "Ni", "Ni", "Ni", "Ni", "Ni", "Ni", "Ni", "Ni", "Ni", "Ni", "Ni", "Ni", "Ni", "Ni", "Ni", "Ni", "Ni", "Ni", "Ni", "Ni", "Ni", "Ni", "Ni", "Ni", "Ni", "Ni", "Ni", "Ni", "Ni", "Ni", "Ni", "Ni", "Ni", "Ni", "Ni", "Ni", "Ni", "Ni", "Ni", "Ni", "Ni", "Ni", "Ni", "Ni", "Ni", "Ni", "Ni", "Ni", "Ni", "Ni", "Ni", "Ni", "Ni", "Ni", "Ni", "Ni", "Ni", "Ni", "Ni", "Ni", "Ni", "Ni", "Ni", "Ni", "Ni", "Ni", "Ni", "Ni", "Ni", "Ni", "Ni", "Ni", "Ni", "Ni", "Ni", "Ni", "Ni", "Ni", "Ni", "Ni", "Ni", "Ni", "Ni", "Ni", "Ni", "Ni", "Ni", "Ni", "Ni", "Ni", "Ni", "Ni", "Ni", "Ni", "Ni", "Ni", "Ni", "Ni"], "cell": [[7.378801, -2.4596, 0.0], [2.4596, 7.378801, 0.0], [0.0, 0.0, 17.910358]], "positions": [[7.438631, 2.476388, 14.48722], [2.403589, 2.469751, 14.48722], [2.464828, 4.874749, 14.48722], [4.92111, 2.47307, 14.270593], [7.377391, 0.07139, 14.48722], [8.626785, 3.713868, 16.164908], [3.702307, 3.686595, 16.164908], [6.139912, 1.259544, 16.164908], [1.215434, 1.232271, 16.164908], [8.61051, 1.24327, 16.226609], [7.38071, -2.446131, 0.010574], [7.368129, 0.004478, 0.010574], [7.371718, 2.485651, 0.010574], [2.470501, 2.460488, 0.010574], [2.474091, 4.941661, 0.010574], [1.215434, 1.232271, 1.766598], [8.61051, 1.24327, 1.704898], [8.626785, 3.713868, 1.766598], [3.702307, 3.686595, 1.766598], [6.139912, 1.259544, 1.766598], [2.403589, 2.469751, 3.444287], [2.464828, 4.874749, 3.444287], [7.38071, -2.446131, 3.660914], [7.377391, 0.07139, 3.444287], [7.438631, 2.476388, 3.444287], [2.744877, 5.714895, 12.399466], [7.097343, -0.768756, 12.399466], [6.598485, 2.756437, 12.399466], [8.61051, 1.24327, 12.616093], [3.243735, 2.189702, 12.399466], [6.907353, 1.003731, 10.721777], [1.471248, 1.999712, 10.721777], [8.370971, 2.946427, 10.721777], [2.934866, 3.942408, 10.721777], [7.38071, -2.446131, 10.660077], [8.61051, 1.24327, 8.965753], [3.184647, 2.222439, 8.965753], [2.71214, 5.655807, 8.965753], [7.13008, -0.709668, 8.965753], [6.657572, 2.7237, 8.965753], [2.934866, 3.942408, 7.209729], [4.92111, 2.47307, 7.27143], [6.907353, 1.003731, 7.209729], [1.471248, 1.999712, 7.209729], [8.370971, 2.946427, 7.209729], [7.097343, -0.768756, 5.532041], [6.598485, 2.756437, 5.532041], [8.61051, 1.24327, 5.315414], [3.243735, 2.189702, 5.532041], [2.744877, 5.714895, 5.532041], [2.51943, 0.016788, 14.48722], [7.322789, 4.929351, 14.48722], [4.924429, -0.044452, 14.48722], [7.38071, -2.446131, 14.270593], [4.917791, 4.990591, 14.48722], [3.707585, 1.254267, 16.164908], [6.161908, -1.232606, 16.164908], [3.680312, 6.178745, 16.164908], [6.134635, 3.691872, 16.164908], [3.69131, -1.216331, 16.226609], [4.92111, 2.47307, 0.010574], [4.908528, 4.923678, 0.010574], [2.452518, 0.026051, 0.010574], [7.389702, 4.920088, 0.010574], [4.933691, 0.022461, 0.010574], [6.134635, 3.691872, 1.766598], [3.69131, -1.216331, 1.704898], [3.707585, 1.254267, 1.766598], [6.161908, -1.232606, 1.766598], [3.680312, 6.178745, 1.766598], [7.322789, 4.929351, 3.444287], [4.924429, -0.044452, 3.444287], [4.92111, 2.47307, 3.660914], [4.917791, 4.990591, 3.444287], [2.51943, 0.016788, 3.444287], [5.204477, 0.795695, 12.399466], [4.637742, 4.150444, 12.399466], [1.679284, 0.296837, 12.399466], [3.69131, -1.216331, 12.616093], [8.162935, 4.649302, 12.399466], [4.447753, 5.922931, 10.721777], [6.390448, 4.459313, 10.721777], [3.451771, 0.486826, 10.721777], [5.394467, -0.976792, 10.721777], [4.92111, 2.47307, 10.660077], [3.69131, -1.216331, 8.965753], [8.103848, 4.68204, 8.965753], [5.17174, 0.736607, 8.965753], [4.670479, 4.209532, 8.965753], [1.738372, 0.264099, 8.965753], [5.394467, -0.976792, 7.209729], [7.38071, -2.446131, 7.27143], [4.447753, 5.922931, 7.209729], [6.390448, 4.459313, 7.209729], [3.451771, 0.486826, 7.209729], [4.637742, 4.150444, 5.532041], [1.679284, 0.296837, 5.532041], [3.69131, -1.216331, 5.315414], [8.162935, 4.649302, 5.532041], [5.204477, 0.795695, 5.532041]]}}, {"cell": "Σ5(100) twist boundary with one F", "site": "in place of one Ni, with the grains slid, 3 neighbours at 1.94–2.11 Å and the next at 2.55", "energy_from_the_grain_eV": -1.355, "dft_version": "0.2.0", "k_mesh": [4, 4, 2], "energy_eV": -579481.8446819868, "stress_GPa": [[1.7621, -0.0426, -0.0618], [-0.0426, 0.9892, -0.0546], [-0.0618, -0.0546, 0.0139]], "total_site_moment_bohr_magnetons": 81.45, "start_made_by": "relaxation in the learned potential PET-MAD", "start_angstrom": {"symbols": ["Ni", "Ni", "Ni", "F", "Ni", "Ni", "Ni", "Ni", "Ni", "Ni", "Ni", "Ni", "Ni", "Ni", "Ni", "Ni", "Ni", "Ni", "Ni", "Ni", "Ni", "Ni", "Ni", "Ni", "Ni", "Ni", "Ni", "Ni", "Ni", "Ni", "Ni", "Ni", "Ni", "Ni", "Ni", "Ni", "Ni", "Ni", "Ni", "Ni", "Ni", "Ni", "Ni", "Ni", "Ni", "Ni", "Ni", "Ni", "Ni", "Ni", "Ni", "Ni", "Ni", "Ni", "Ni", "Ni", "Ni", "Ni", "Ni", "Ni", "Ni", "Ni", "Ni", "Ni", "Ni", "Ni", "Ni", "Ni", "Ni", "Ni", "Ni", "Ni", "Ni", "Ni", "Ni", "Ni", "Ni", "Ni", "Ni", "Ni", "Ni", "Ni", "Ni", "Ni", "Ni", "Ni", "Ni", "Ni", "Ni", "Ni", "Ni", "Ni", "Ni", "Ni", "Ni", "Ni", "Ni", "Ni", "Ni", "Ni"], "cell": [[7.378801, -2.4596, 0.0], [2.4596, 7.378801, 0.0], [0.0, 0.0, 17.910358]], "positions": [[7.035258, 2.970408, 14.509681], [2.180599, 2.945718, 14.569896], [2.061266, 5.374402, 14.466603], [4.373771, 2.801661, 13.878606], [7.097503, 0.486982, 14.307146], [8.26825, 4.143127, 16.244383], [3.359368, 4.191066, 16.182018], [5.802386, 1.687858, 16.132283], [0.841125, 1.719574, 16.212771], [8.244274, 1.692117, 16.194178], [7.033644, -1.98275, 0.028502], [7.018008, 0.476198, 0.02407], [7.009509, 2.919321, 0.012509], [2.117277, 2.93875, 0.015639], [2.122681, 5.385999, 0.029074], [0.86227, 1.727947, 1.760129], [8.249695, 1.690415, 1.769639], [8.271488, 4.139723, 1.719068], [3.350844, 4.182494, 1.777629], [5.826656, 1.686944, 1.790858], [2.193034, 2.926406, 3.423939], [2.04848, 5.36425, 3.495259], [7.034451, -2.032472, 3.450828], [7.090635, 0.495421, 3.652844], [7.000876, 3.000351, 3.46301], [3.066898, 5.199985, 12.402696], [7.568199, -1.150745, 12.455656], [7.025782, 2.19431, 12.378653], [8.927095, 0.83248, 12.4167], [3.450057, 1.665513, 12.568109], [7.245942, 0.53968, 10.664288], [1.832295, 1.521109, 10.711317], [8.733077, 2.539865, 10.710264], [3.332453, 3.468379, 10.762378], [7.699194, -2.895537, 10.72335], [8.980695, 0.795407, 8.972071], [3.552937, 1.788257, 8.977424], [3.057225, 5.208103, 8.977822], [7.486223, -1.188288, 8.967477], [6.992517, 2.28133, 8.977258], [3.315249, 3.469907, 7.205579], [5.243005, 2.029719, 7.216154], [7.233423, 0.541321, 7.275583], [1.837723, 1.526971, 7.22195], [8.722265, 2.545038, 7.234373], [7.561734, -1.141496, 5.493295], [6.966259, 2.195235, 5.569974], [8.910007, 0.858458, 5.53501], [3.48793, 1.7795, 5.342305], [3.076427, 5.186527, 5.541811], [2.061405, 0.576174, 14.489743], [7.072837, 5.327199, 14.536637], [4.505344, 0.346017, 14.439306], [7.014083, -2.025916, 14.506958], [4.602166, 5.52493, 14.318868], [3.358586, 1.678015, 16.224467], [5.794869, -0.738977, 16.174931], [3.359324, 6.617062, 16.177419], [5.764011, 4.162497, 16.176835], [3.322399, -0.772673, 16.192043], [4.579569, 2.928745, 0.002112], [4.56597, 5.388505, 0.020408], [2.101244, 0.465034, 0.026463], [7.027766, 5.395752, 0.023858], [4.586475, 0.467373, 0.015408], [5.779946, 4.178832, 1.760605], [3.33249, -0.769893, 1.772921], [3.35776, 1.683992, 1.720183], [5.804817, -0.733504, 1.779731], [3.371729, 6.607146, 1.788638], [7.111505, 5.379789, 3.422325], [4.50446, 0.441167, 3.502358], [4.575041, 2.885511, 3.453038], [4.632552, 5.41609, 3.652671], [2.080657, 0.546131, 3.461064], [5.585224, 0.280147, 12.391971], [5.224523, 3.857843, 12.548765], [2.026209, -0.275101, 12.372764], [4.030959, -1.522784, 12.42728], [8.40802, 4.249973, 12.608619], [4.784941, 5.451746, 10.690033], [6.764721, 4.000937, 10.739702], [3.811922, 0.086668, 10.694508], [5.783115, -1.444294, 10.731318], [5.262738, 2.043415, 10.751381], [4.056996, -1.663536, 8.971574], [8.46509, 4.239299, 8.972316], [5.515952, 0.300667, 8.971959], [5.029727, 3.734831, 8.979971], [2.070978, -0.190187, 8.971354], [5.772126, -1.449495, 7.205401], [7.702531, -2.8959, 7.213497], [4.773223, 5.456856, 7.271751], [6.755388, 3.987345, 7.219735], [3.802064, 0.088167, 7.234269], [5.104725, 3.778511, 5.49099], [2.045782, -0.263866, 5.567972], [3.992023, -1.596817, 5.53229], [8.407246, 4.237507, 5.340519], [5.537387, 0.271776, 5.546572]]}, "relaxed_by_dft_angstrom": {"symbols": ["Ni", "Ni", "Ni", "F", "Ni", "Ni", "Ni", "Ni", "Ni", "Ni", "Ni", "Ni", "Ni", "Ni", "Ni", "Ni", "Ni", "Ni", "Ni", "Ni", "Ni", "Ni", "Ni", "Ni", "Ni", "Ni", "Ni", "Ni", "Ni", "Ni", "Ni", "Ni", "Ni", "Ni", "Ni", "Ni", "Ni", "Ni", "Ni", "Ni", "Ni", "Ni", "Ni", "Ni", "Ni", "Ni", "Ni", "Ni", "Ni", "Ni", "Ni", "Ni", "Ni", "Ni", "Ni", "Ni", "Ni", "Ni", "Ni", "Ni", "Ni", "Ni", "Ni", "Ni", "Ni", "Ni", "Ni", "Ni", "Ni", "Ni", "Ni", "Ni", "Ni", "Ni", "Ni", "Ni", "Ni", "Ni", "Ni", "Ni", "Ni", "Ni", "Ni", "Ni", "Ni", "Ni", "Ni", "Ni", "Ni", "Ni", "Ni", "Ni", "Ni", "Ni", "Ni", "Ni", "Ni", "Ni", "Ni", "Ni"], "cell": [[7.378801, -2.4596, 0.0], [2.4596, 7.378801, 0.0], [0.0, 0.0, 17.910358]], "positions": [[7.009261, 2.984874, 14.500162], [2.216239, 2.942358, 14.561195], [2.05221, 5.378616, 14.459727], [4.224644, 2.826776, 13.909989], [7.09585, 0.498081, 14.298777], [8.245951, 4.145734, 16.246093], [3.345785, 4.199745, 16.210348], [5.787521, 1.681301, 16.145449], [0.858615, 1.730072, 16.197771], [8.235528, 1.708056, 16.17903], [7.023072, -1.978146, 0.026412], [7.009626, 0.473422, 0.021605], [6.995505, 2.911313, 0.017496], [2.096868, 2.94898, 0.020006], [2.103203, 5.392707, 0.035407], [0.851459, 1.72384, 1.758012], [8.231589, 1.69589, 1.778008], [8.247334, 4.141833, 1.720869], [3.340751, 4.175071, 1.777502], [5.793126, 1.685716, 1.793432], [2.156407, 2.910329, 3.420166], [2.040947, 5.359004, 3.508984], [7.001911, -2.026191, 3.447206], [7.06658, 0.496089, 3.652619], [6.985598, 3.000403, 3.46322], [3.079064, 5.219542, 12.400846], [7.569216, -1.148805, 12.463662], [7.014438, 2.214331, 12.374094], [8.92461, 0.834364, 12.40317], [3.477553, 1.646218, 12.524184], [7.268468, 0.531468, 10.662687], [1.84931, 1.534383, 10.707982], [8.730259, 2.532582, 10.709482], [3.335407, 3.486586, 10.755462], [7.724011, -2.899899, 10.721709], [9.00162, 0.794461, 8.968865], [3.579263, 1.78879, 8.975438], [3.075668, 5.212961, 8.972515], [7.503175, -1.19541, 8.964464], [7.00376, 2.283504, 8.97183], [3.336954, 3.484284, 7.203211], [5.272721, 2.021372, 7.21186], [7.269497, 0.530534, 7.275063], [1.864504, 1.535487, 7.219289], [8.730396, 2.536745, 7.237692], [7.575246, -1.142268, 5.478408], [7.005062, 2.204429, 5.56994], [8.943292, 0.851344, 5.55137], [3.514076, 1.767796, 5.342752], [3.107044, 5.200233, 5.539292], [2.071822, 0.567596, 14.493233], [7.04549, 5.326965, 14.548266], [4.515762, 0.35151, 14.433974], [6.998187, -2.013444, 14.509428], [4.577794, 5.523582, 14.323255], [3.341076, 1.675429, 16.248084], [5.79903, -0.742089, 16.176898], [3.328005, 6.619444, 16.177944], [5.76097, 4.164584, 16.19223], [3.307524, -0.766813, 16.189911], [4.567928, 2.930386, 0.006116], [4.549794, 5.392547, 0.029954], [2.08651, 0.456414, 0.028182], [7.009578, 5.406559, 0.024318], [4.574392, 0.465669, 0.023421], [5.772035, 4.177637, 1.758544], [3.314928, -0.763198, 1.784627], [3.331314, 1.683411, 1.72213], [5.796605, -0.743145, 1.778542], [3.336552, 6.609199, 1.792656], [7.07365, 5.366144, 3.420867], [4.499511, 0.4385, 3.513165], [4.543943, 2.89274, 3.446839], [4.606329, 5.416982, 3.651233], [2.065793, 0.546608, 3.464395], [5.591264, 0.29088, 12.38932], [5.162737, 3.845809, 12.545309], [2.054073, -0.275027, 12.373867], [4.040645, -1.555965, 12.418941], [8.42468, 4.235488, 12.610469], [4.807808, 5.441735, 10.682816], [6.77788, 3.999325, 10.74192], [3.812013, 0.06619, 10.686788], [5.794435, -1.438875, 10.733816], [5.278626, 2.030511, 10.73929], [4.079342, -1.677025, 8.971716], [8.494698, 4.239522, 8.969959], [5.531774, 0.295648, 8.968457], [5.045059, 3.725763, 8.977217], [2.086048, -0.183933, 8.971622], [5.793783, -1.436573, 7.202741], [7.733196, -2.900465, 7.210205], [4.810359, 5.446654, 7.272939], [6.781695, 3.993938, 7.215793], [3.809682, 0.077016, 7.23928], [5.115496, 3.777267, 5.476197], [2.084208, -0.255518, 5.570566], [4.023359, -1.605434, 5.55107], [8.433221, 4.227429, 5.341522], [5.567781, 0.283165, 5.542776]]}}, {"cell": "Σ5(100) twist boundary with one F", "site": "in place of one Ni, 0.7 Å from site 1, with like sites only 2.27 Å apart, 3 neighbours at 1.94–2.11 Å and the next at 2.53", "energy_from_the_grain_eV": -1.353, "dft_version": "0.2.0", "k_mesh": [4, 4, 2], "energy_eV": -579481.8423806841, "stress_GPa": [[1.5371, -0.3293, 0.0851], [-0.3293, 1.2035, 0.0182], [0.0851, 0.0182, 0.0017]], "total_site_moment_bohr_magnetons": 81.42, "start_made_by": "relaxation in the learned potential PET-MAD", "start_angstrom": {"symbols": ["Ni", "Ni", "Ni", "Ni", "Ni", "Ni", "Ni", "Ni", "Ni", "Ni", "Ni", "Ni", "Ni", "Ni", "Ni", "Ni", "Ni", "Ni", "Ni", "Ni", "Ni", "Ni", "Ni", "Ni", "Ni", "Ni", "F", "Ni", "Ni", "Ni", "Ni", "Ni", "Ni", "Ni", "Ni", "Ni", "Ni", "Ni", "Ni", "Ni", "Ni", "Ni", "Ni", "Ni", "Ni", "Ni", "Ni", "Ni", "Ni", "Ni", "Ni", "Ni", "Ni", "Ni", "Ni", "Ni", "Ni", "Ni", "Ni", "Ni", "Ni", "Ni", "Ni", "Ni", "Ni", "Ni", "Ni", "Ni", "Ni", "Ni", "Ni", "Ni", "Ni", "Ni", "Ni", "Ni", "Ni", "Ni", "Ni", "Ni", "Ni", "Ni", "Ni", "Ni", "Ni", "Ni", "Ni", "Ni", "Ni", "Ni", "Ni", "Ni", "Ni", "Ni", "Ni", "Ni", "Ni", "Ni", "Ni", "Ni"], "cell": [[7.378801, -2.4596, 0.0], [2.4596, 7.378801, 0.0], [0.0, 0.0, 17.910358]], "positions": [[7.431895, 2.634596, 14.468636], [2.395844, 2.538022, 14.494006], [2.421578, 4.908481, 14.517499], [4.9235, 2.516821, 14.272893], [7.253255, 0.266078, 14.346045], [8.573562, 3.7801, 16.199722], [3.664077, 3.74253, 16.174474], [6.105199, 1.335395, 16.147545], [1.149619, 1.309881, 16.136541], [8.546041, 1.29707, 16.207718], [7.333679, -2.370043, 0.008166], [7.317448, 0.069061, 0.005199], [7.321541, 2.548716, 0.013989], [2.413486, 2.523429, 0.00808], [2.421442, 4.992991, 0.016342], [1.164464, 1.298862, 1.775905], [8.556276, 1.295312, 1.710476], [8.580092, 3.778806, 1.757655], [3.656616, 3.745921, 1.774436], [6.09702, 1.319606, 1.767893], [2.370186, 2.53019, 3.448152], [2.40069, 4.934282, 3.426058], [7.36587, -2.409935, 3.65634], [7.312647, 0.135529, 3.478084], [7.404395, 2.546658, 3.445039], [2.83054, 5.670446, 12.405233], [7.43428, -1.076129, 13.00383], [6.626963, 2.627034, 12.359521], [8.724178, 1.300264, 12.586318], [3.278929, 2.148007, 12.413095], [6.953365, 0.916599, 10.7235], [1.522729, 1.964927, 10.700367], [8.415301, 2.881125, 10.698885], [2.995899, 3.893983, 10.713092], [7.401782, -2.507211, 10.661358], [8.655336, 1.186474, 8.960976], [3.236704, 2.171389, 8.955105], [2.754559, 5.601196, 8.958], [7.169335, -0.771465, 8.981607], [6.698708, 2.668972, 8.960867], [2.978102, 3.892469, 7.201082], [4.956164, 2.415966, 7.271257], [6.947831, 0.946585, 7.219413], [1.515071, 1.950159, 7.209873], [8.414991, 2.899269, 7.208759], [7.153229, -0.816517, 5.539698], [6.62685, 2.693777, 5.555303], [8.635574, 1.229015, 5.321911], [3.274004, 2.131822, 5.509171], [2.806217, 5.668041, 5.524059], [2.457072, 0.069884, 14.496591], [7.265715, 5.035723, 14.498176], [4.810015, 0.049735, 14.509932], [7.316224, -2.541548, 14.3379], [4.85069, 5.048284, 14.460884], [3.651045, 1.319047, 16.182324], [6.113294, -1.143599, 16.141931], [3.642462, 6.228329, 16.191699], [6.085811, 3.765892, 16.166254], [3.631434, -1.156136, 16.239394], [4.876971, 2.535523, 0.013255], [4.859592, 4.980264, 0.020397], [2.398941, 0.093742, 0.014925], [7.341394, 4.991475, 0.01517], [4.888776, 0.08698, 0.008806], [6.086482, 3.755699, 1.776529], [3.639887, -1.160318, 1.705745], [3.658675, 1.317964, 1.757213], [6.120349, -1.167136, 1.771744], [3.635468, 6.239227, 1.763735], [7.291284, 4.99497, 3.442799], [4.858129, 0.015967, 3.424415], [4.905345, 2.508587, 3.65824], [4.854901, 5.052671, 3.474086], [2.48283, 0.082267, 3.440714], [5.235921, 0.736176, 12.393881], [4.71971, 4.099799, 12.382768], [1.726455, 0.251953, 12.338304], [3.709622, -1.226258, 12.603893], [8.138717, 4.510319, 12.433364], [4.494623, 5.871629, 10.700964], [6.440975, 4.404488, 10.718845], [3.510127, 0.438331, 10.711291], [5.463751, -1.045203, 10.766687], [4.963204, 2.413054, 10.648338], [3.743118, -1.267522, 8.965199], [8.144284, 4.633726, 8.970024], [5.221324, 0.669788, 8.972955], [4.719874, 4.156918, 8.961689], [1.778306, 0.217739, 8.969589], [5.437945, -1.031871, 7.199044], [7.412854, -2.498355, 7.269745], [4.492839, 5.875589, 7.220113], [6.438255, 4.410293, 7.209705], [3.499444, 0.43956, 7.210768], [4.695565, 4.105079, 5.540934], [1.710965, 0.2399, 5.552122], [3.716581, -1.232175, 5.320778], [8.192299, 4.585299, 5.502419], [5.262023, 0.745116, 5.52217]]}, "relaxed_by_dft_angstrom": {"symbols": ["Ni", "Ni", "Ni", "Ni", "Ni", "Ni", "Ni", "Ni", "Ni", "Ni", "Ni", "Ni", "Ni", "Ni", "Ni", "Ni", "Ni", "Ni", "Ni", "Ni", "Ni", "Ni", "Ni", "Ni", "Ni", "Ni", "F", "Ni", "Ni", "Ni", "Ni", "Ni", "Ni", "Ni", "Ni", "Ni", "Ni", "Ni", "Ni", "Ni", "Ni", "Ni", "Ni", "Ni", "Ni", "Ni", "Ni", "Ni", "Ni", "Ni", "Ni", "Ni", "Ni", "Ni", "Ni", "Ni", "Ni", "Ni", "Ni", "Ni", "Ni", "Ni", "Ni", "Ni", "Ni", "Ni", "Ni", "Ni", "Ni", "Ni", "Ni", "Ni", "Ni", "Ni", "Ni", "Ni", "Ni", "Ni", "Ni", "Ni", "Ni", "Ni", "Ni", "Ni", "Ni", "Ni", "Ni", "Ni", "Ni", "Ni", "Ni", "Ni", "Ni", "Ni", "Ni", "Ni", "Ni", "Ni", "Ni", "Ni"], "cell": [[7.378801, -2.4596, 0.0], [2.4596, 7.378801, 0.0], [0.0, 0.0, 17.910358]], "positions": [[7.420008, 2.641795, 14.467777], [2.399286, 2.561278, 14.494681], [2.40744, 4.925961, 14.519062], [4.913307, 2.528094, 14.27898], [7.293319, 0.257951, 14.356954], [8.572699, 3.797454, 16.205707], [3.66325, 3.768495, 16.177118], [6.099797, 1.349432, 16.153252], [1.163824, 1.327816, 16.139488], [8.543687, 1.318432, 16.212189], [7.335875, -2.344919, 0.009518], [7.322838, 0.089436, 0.008186], [7.316378, 2.565589, 0.014021], [2.413058, 2.551224, 0.013215], [2.424544, 5.021104, 0.014242], [1.167879, 1.325114, 1.781377], [8.548122, 1.325132, 1.711414], [8.582369, 3.804156, 1.752395], [3.657609, 3.77431, 1.772183], [6.096377, 1.344702, 1.771637], [2.373669, 2.565868, 3.444199], [2.395049, 4.962217, 3.418611], [7.362962, -2.392342, 3.651784], [7.307026, 0.165413, 3.491282], [7.403473, 2.583543, 3.444703], [2.822349, 5.652984, 12.396456], [7.393099, -1.109837, 12.987753], [6.628213, 2.610876, 12.353226], [8.724275, 1.278181, 12.578475], [3.27831, 2.115921, 12.421538], [6.956051, 0.906698, 10.707929], [1.528634, 1.94173, 10.687973], [8.419251, 2.867194, 10.703812], [2.994106, 3.869284, 10.714593], [7.400995, -2.533732, 10.646587], [8.657948, 1.163237, 8.956709], [3.237982, 2.151739, 8.951382], [2.752359, 5.575539, 8.956264], [7.169924, -0.793384, 8.978741], [6.700918, 2.649876, 8.960941], [2.981998, 3.86888, 7.19636], [4.95393, 2.386416, 7.267184], [6.953006, 0.924901, 7.22207], [1.51779, 1.924703, 7.207397], [8.414535, 2.874817, 7.203466], [7.158131, -0.839438, 5.534692], [6.62903, 2.660871, 5.559383], [8.641361, 1.209837, 5.325945], [3.275006, 2.093812, 5.491467], [2.812795, 5.63909, 5.528618], [2.47575, 0.098991, 14.48795], [7.27716, 5.051791, 14.51173], [4.836132, 0.063621, 14.523224], [7.31855, -2.521051, 14.362497], [4.846711, 5.075516, 14.449642], [3.654894, 1.343594, 16.183367], [6.117228, -1.128449, 16.157506], [3.644946, 6.254622, 16.186904], [6.085023, 3.782988, 16.165963], [3.629473, -1.131339, 16.237287], [4.873974, 2.564728, 0.016637], [4.86271, 5.004624, 0.021921], [2.399966, 0.116545, 0.01691], [7.33811, 5.012172, 0.017377], [4.891, 0.110182, 0.013907], [6.088777, 3.782369, 1.781236], [3.63165, -1.131391, 1.707996], [3.661539, 1.345115, 1.754108], [6.120345, -1.142071, 1.769999], [3.635385, 6.264923, 1.767721], [7.293522, 5.028051, 3.439918], [4.853477, 0.04329, 3.418795], [4.902928, 2.524986, 3.653036], [4.847257, 5.082887, 3.487958], [2.482112, 0.120917, 3.443668], [5.249301, 0.712871, 12.395402], [4.712006, 4.083205, 12.391143], [1.695066, 0.251061, 12.338963], [3.705513, -1.23787, 12.605767], [8.13214, 4.493595, 12.448219], [4.493074, 5.852738, 10.703081], [6.439889, 4.38509, 10.722078], [3.50617, 0.418582, 10.717097], [5.448691, -1.06441, 10.749744], [4.958669, 2.386122, 10.648862], [3.739634, -1.296019, 8.964502], [8.143307, 4.614214, 8.96355], [5.21858, 0.646778, 8.969636], [4.720331, 4.130196, 8.959381], [1.778814, 0.194688, 8.96718], [5.44084, -1.054641, 7.195328], [7.411643, -2.528854, 7.266201], [4.498518, 5.848606, 7.223162], [6.440263, 4.383421, 7.205689], [3.497634, 0.414155, 7.209842], [4.700349, 4.078706, 5.533696], [1.710186, 0.205309, 5.559288], [3.720205, -1.250354, 5.324073], [8.194331, 4.552575, 5.487239], [5.26901, 0.716595, 5.528308]]}}, {"cell": "Σ5(100) twist boundary with one F", "site": "interstitial, with like sites only 2.12 Å apart, 4 neighbours at 1.94–1.98 Å and the next at 2.56", "energy_from_the_grain_eV": -0.967, "dft_version": "0.2.0", "k_mesh": [4, 4, 2], "energy_eV": -585326.6896088592, "stress_GPa": [[-0.4076, -0.2529, -0.1584], [-0.2529, -0.7858, -0.2484], [-0.1584, -0.2484, -1.8443]], "total_site_moment_bohr_magnetons": 81.87, "start_made_by": "relaxation in the learned potential PET-MAD", "start_angstrom": {"symbols": ["Ni", "Ni", "Ni", "Ni", "Ni", "Ni", "Ni", "Ni", "Ni", "Ni", "Ni", "Ni", "Ni", "Ni", "Ni", "Ni", "Ni", "Ni", "Ni", "Ni", "Ni", "Ni", "Ni", "Ni", "Ni", "Ni", "Ni", "Ni", "Ni", "Ni", "Ni", "Ni", "Ni", "Ni", "Ni", "Ni", "Ni", "Ni", "Ni", "Ni", "Ni", "Ni", "Ni", "Ni", "Ni", "Ni", "Ni", "Ni", "Ni", "Ni", "Ni", "Ni", "Ni", "Ni", "Ni", "Ni", "Ni", "Ni", "Ni", "Ni", "Ni", "Ni", "Ni", "Ni", "Ni", "Ni", "Ni", "Ni", "Ni", "Ni", "Ni", "Ni", "Ni", "Ni", "Ni", "Ni", "Ni", "Ni", "Ni", "Ni", "Ni", "Ni", "Ni", "Ni", "Ni", "Ni", "Ni", "Ni", "Ni", "Ni", "Ni", "Ni", "Ni", "Ni", "Ni", "Ni", "Ni", "Ni", "Ni", "Ni", "F"], "cell": [[7.378801, -2.4596, 0.0], [2.4596, 7.378801, 0.0], [0.0, 0.0, 17.910358]], "positions": [[7.424438, 2.407032, 14.521032], [2.381904, 2.396294, 14.487207], [2.470734, 4.824028, 14.486672], [4.909409, 2.453748, 14.298343], [7.373985, 0.024493, 14.520264], [8.61993, 3.657907, 16.163202], [3.687246, 3.626653, 16.172177], [6.125939, 1.202754, 16.177707], [1.203727, 1.177898, 16.179515], [8.607547, 1.187889, 16.232449], [7.367119, -2.503775, 0.011178], [7.357207, -0.050084, 0.016249], [7.3677, 2.418112, 0.014843], [2.455437, 2.400206, 0.005641], [2.458071, 4.884347, 0.006045], [1.202076, 1.175185, 1.75043], [8.610745, 1.18464, 1.714933], [8.632831, 3.635037, 1.777911], [3.668483, 3.631053, 1.733531], [6.12549, 1.199148, 1.767834], [2.379753, 2.386907, 3.471091], [2.511785, 4.81651, 3.491317], [7.380612, -2.486866, 3.648204], [7.378411, -0.038207, 3.413183], [7.44176, 2.393948, 3.4412], [2.741728, 5.781695, 12.438623], [7.099801, -0.69823, 12.412005], [6.60398, 2.860091, 12.461408], [8.603595, 1.28822, 12.641175], [3.260005, 2.28148, 12.41323], [6.903685, 1.100758, 10.771559], [1.482628, 2.081792, 10.762751], [8.363449, 3.028266, 10.768871], [2.933596, 4.024069, 10.754023], [7.394417, -2.382423, 10.709024], [8.597171, 1.345807, 9.024003], [3.206815, 2.31808, 9.007621], [2.697575, 5.722332, 9.014111], [7.160358, -0.62612, 9.064037], [6.647117, 2.817471, 8.99065], [2.876897, 4.017771, 7.276267], [4.97351, 2.594424, 7.189437], [6.94033, 1.102088, 7.264981], [1.468512, 2.05844, 7.313841], [8.291749, 3.066565, 7.201528], [7.301723, -0.741964, 5.597625], [6.486651, 3.402581, 5.298894], [8.604359, 1.319793, 5.351942], [3.133386, 2.230591, 5.609999], [2.618633, 5.816245, 5.573386], [2.50372, -0.054658, 14.520784], [7.30326, 4.85692, 14.490497], [4.926149, -0.095258, 14.486953], [7.368406, -2.462368, 14.292653], [4.920775, 4.941307, 14.52893], [3.699116, 1.197839, 16.165189], [6.147902, -1.288769, 16.172993], [3.66533, 6.122766, 16.177364], [6.12796, 3.633738, 16.186409], [3.693144, -1.271634, 16.238756], [4.907683, 2.410345, 0.012608], [4.898625, 4.864293, 0.006308], [2.44177, -0.031422, 0.003634], [7.391374, 4.853319, 0.008039], [4.926012, -0.031315, 0.012186], [6.151504, 3.62431, 1.734235], [3.688338, -1.277736, 1.670756], [3.676469, 1.193828, 1.759963], [6.144313, -1.302278, 1.755659], [3.6628, 6.115456, 1.74693], [7.360435, 4.861494, 3.438633], [4.890765, -0.087631, 3.4081], [4.818352, 2.493948, 3.570638], [4.948607, 4.895091, 3.342201], [2.463122, -0.070187, 3.413948], [5.206149, 0.862808, 12.440078], [4.631487, 4.221351, 12.423014], [1.693996, 0.388827, 12.451605], [3.68415, -1.174956, 12.640026], [8.172125, 4.748774, 12.410858], [4.450799, 5.994645, 10.766839], [6.389719, 4.534533, 10.752278], [3.463963, 0.567051, 10.763156], [5.3939, -0.888657, 10.751725], [4.934039, 2.554312, 10.703045], [3.696265, -1.134807, 9.015521], [8.115396, 4.756931, 9.023853], [5.188012, 0.848397, 8.988501], [4.663425, 4.279705, 8.997036], [1.742931, 0.326488, 9.047728], [5.500604, -0.893644, 7.331795], [7.412279, -2.389705, 7.353288], [4.406926, 5.953543, 7.248206], [6.384427, 4.592784, 7.284791], [3.393407, 0.579267, 7.339938], [4.30404, 4.204043, 5.430617], [1.697146, 0.259486, 5.556697], [3.463129, -1.462073, 5.239955], [8.239742, 4.892325, 5.579849], [6.07568, 1.19015, 5.078974], [4.517127, 0.165119, 5.699252]]}, "relaxed_by_dft_angstrom": {"symbols": ["Ni", "Ni", "Ni", "Ni", "Ni", "Ni", "Ni", "Ni", "Ni", "Ni", "Ni", "Ni", "Ni", "Ni", "Ni", "Ni", "Ni", "Ni", "Ni", "Ni", "Ni", "Ni", "Ni", "Ni", "Ni", "Ni", "Ni", "Ni", "Ni", "Ni", "Ni", "Ni", "Ni", "Ni", "Ni", "Ni", "Ni", "Ni", "Ni", "Ni", "Ni", "Ni", "Ni", "Ni", "Ni", "Ni", "Ni", "Ni", "Ni", "Ni", "Ni", "Ni", "Ni", "Ni", "Ni", "Ni", "Ni", "Ni", "Ni", "Ni", "Ni", "Ni", "Ni", "Ni", "Ni", "Ni", "Ni", "Ni", "Ni", "Ni", "Ni", "Ni", "Ni", "Ni", "Ni", "Ni", "Ni", "Ni", "Ni", "Ni", "Ni", "Ni", "Ni", "Ni", "Ni", "Ni", "Ni", "Ni", "Ni", "Ni", "Ni", "Ni", "Ni", "Ni", "Ni", "Ni", "Ni", "Ni", "Ni", "Ni", "F"], "cell": [[7.378801, -2.4596, 0.0], [2.4596, 7.378801, 0.0], [0.0, 0.0, 17.910358]], "positions": [[7.280846, 2.352425, 14.53542], [2.236309, 2.347931, 14.414244], [2.302364, 4.829451, 14.506505], [4.820667, 2.439972, 14.325887], [7.188476, 0.002551, 14.514857], [8.463619, 3.639553, 16.158453], [3.536402, 3.600294, 16.152048], [5.97835, 1.181791, 16.199338], [1.063926, 1.154906, 16.168748], [8.461621, 1.139541, 16.219195], [7.217404, -2.530942, 3.5e-05], [7.209379, -0.084835, 0.003326], [7.222886, 2.402846, 0.00535], [2.311142, 2.378341, -0.004639], [2.306403, 4.84875, -0.005251], [1.065424, 1.148244, 1.741743], [8.45981, 1.138505, 1.699558], [8.47273, 3.614196, 1.749653], [3.516094, 3.609104, 1.74201], [5.974966, 1.179022, 1.722208], [2.224078, 2.352443, 3.518069], [2.305823, 4.823164, 3.436339], [7.290001, -2.496327, 3.609415], [7.200236, -0.046153, 3.390876], [7.25765, 2.337111, 3.40993], [2.927249, 5.812448, 12.518513], [7.27074, -0.675228, 12.386861], [6.752529, 2.913266, 12.434531], [8.685764, 1.328599, 12.614983], [3.380274, 2.338152, 12.421978], [7.042622, 1.12855, 10.766237], [1.622435, 2.129556, 10.744284], [8.520212, 3.067139, 10.783647], [3.081141, 4.07411, 10.769849], [7.534395, -2.351191, 10.718969], [8.760382, 1.387241, 9.020177], [3.343563, 2.364757, 9.031064], [2.851125, 5.766241, 9.015327], [7.28621, -0.581254, 9.042928], [6.80427, 2.83324, 8.994506], [3.049623, 4.053278, 7.254594], [5.09492, 2.578955, 7.261796], [7.073998, 1.155388, 7.247626], [1.587257, 2.129838, 7.302446], [8.525905, 3.108028, 7.232251], [7.400081, -0.67645, 5.580668], [6.829058, 3.161902, 5.505378], [8.644788, 1.387891, 5.3524], [3.264905, 2.340489, 5.563077], [2.914737, 5.782249, 5.466747], [2.363304, -0.110555, 14.532564], [7.152686, 4.810515, 14.417135], [4.762585, -0.09128, 14.505205], [7.27743, -2.474883, 14.321831], [4.729385, 4.918747, 14.516974], [3.544748, 1.174597, 16.16255], [5.995573, -1.315476, 16.157485], [3.520683, 6.100782, 16.195398], [5.983954, 3.615063, 16.172591], [3.546254, -1.322265, 16.22319], [4.749161, 2.388325, 0.003268], [4.750979, 4.831554, 0.003772], [2.307654, -0.060503, 0.001573], [7.2399, 4.836361, 0.005397], [4.76646, -0.071636, 0.010036], [5.985125, 3.608505, 1.740076], [3.544739, -1.32907, 1.701164], [3.525013, 1.181391, 1.753245], [6.005742, -1.334914, 1.756789], [3.519689, 6.092986, 1.72303], [7.228189, 4.774744, 3.47993], [4.752733, -0.0929, 3.367141], [4.715964, 2.473459, 3.555162], [4.732207, 4.891721, 3.40139], [2.347557, -0.10039, 3.393735], [5.384378, 0.890485, 12.514809], [4.816203, 4.245548, 12.389271], [1.838311, 0.452797, 12.429803], [3.76835, -1.128765, 12.608863], [8.285422, 4.800333, 12.420613], [4.585807, 6.034622, 10.761853], [6.534534, 4.578356, 10.728133], [3.609212, 0.613296, 10.777837], [5.533032, -0.849362, 10.760216], [5.08684, 2.577696, 10.708094], [3.847212, -1.08091, 9.007622], [8.267673, 4.787496, 9.026651], [5.316353, 0.870452, 9.004178], [4.816869, 4.324626, 8.996616], [1.874015, 0.366455, 9.050697], [5.683775, -0.910982, 7.341814], [7.588471, -2.360973, 7.314133], [4.573844, 6.006708, 7.24696], [6.534381, 4.607687, 7.280257], [3.486874, 0.698778, 7.345062], [4.690816, 4.131936, 5.567188], [1.828145, 0.377471, 5.555473], [3.530499, -1.421622, 5.138768], [8.382638, 4.844164, 5.550435], [5.924735, 1.142541, 5.08421], [4.629916, -0.030011, 5.921798]]}}], "run_times": ["r²SCAN equation of state in the DFT code (1 atoms): 30 s on 16 vCPUs (AMD EPYC).", "vibrations with the learned potential PET-OMat (108 atoms): 71 s on 16 vCPUs (AMD EPYC).", "search for sites, and vibrations, with the learned potential PET-MAD, 4 runs (88 to 108 atoms): 280 to 762 s each on 16 vCPUs (AMD EPYC, Intel Xeon).", "r²SCAN relaxation, 3 runs (100 to 108 atoms): 209 to 439 s each on 16 vCPUs (AMD EPYC).", "r²SCAN relaxation, 12 runs (88 to 108 atoms): 182 to 16,121 s each on 60 vCPUs (AMD EPYC, Intel Xeon).", "search for the boundary's structure with the learned potential PET-OMat, 3 runs (88 to 100 atoms): 43 to 80 s each on 16 vCPUs (AMD EPYC, Intel Xeon)."]}